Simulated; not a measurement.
{"material": "In in Al at 700 K", "family": "solutes at the grain boundaries of a chip's metals", "design": {"metal": "Al", "solute": "In", "kelvin": 700}, "subject": "A solute's segregation to high-angle grain boundaries of a metal", "method": "The DFT code: r²SCAN with PAW at 420 eV and Gaussian smearing of 0.2 eV, extrapolated to none, with spin where the host is Ni, and a starting spin on solutes that may keep one. One solute lies in a cube of 108 atoms, or at one of three high-angle boundaries in a periodic bicrystal of 88 to 100. The learned potential PET-OMat (or PET-MAD, for O and F in Ni) picks up to four sites at each, and DFT relaxes them. The boundaries' widths, the harmonic vibrations and the thermal expansion come from such a potential. White and Coghlan's isotherm combines the sites. Each energy is corrected, from DFT's stress, for the strain that the cell would release if the grain could swell or the boundary widen. The boundary's stiffness is the potential's.", "check_against_measurements": {"summary": "Fourteen pairs, eleven in Cu or Ni and one each in Al, Pt and Nb, were compared with tracer diffusion, Auger spectra, microanalysis and boundary energies (among them Divinski and co-workers' on Ag, Bi, Ge and Ni in Cu), whose methods can differ by 0.3 eV, and by 0.9 for Fe in Cu. The change between two solutes, which was tested only in Cu and Ni, was 0.28 eV off, against 0.46 for predicting no change (in Cu alone, 0.27 against 0.34), with 17 of 18 large changes in the right direction, and our values were on average 0.2 eV too strong, and up to 0.5, or 0.7 for Co in Nb, a metal that isn't offered because one of our boundaries in it is unsound. The measured values were about 0.6 of ours, so the error grows with the strength, and none stronger than −1.1 eV was checked outside Fe. In Fe, which isn't offered, ten pairs did worse than predicting no change (0.55 against 0.35). Six more pairs, whose measurements are probably only bounds, came out 0.2 to 0.7 eV stronger than those, and nothing checks a solute in Ag, the deepest site or the added volume. The clean boundaries' energies, which the reports print, failed a check against hot metals (0.92 J/m² in Cu, against 0.63).", "properties": {"free energy of segregation to the boundaries": {"bar": "missed, with an error in a change of 0.28 eV on the fourteen pairs that we picked after seeing the measurements and before calculating, which is just at the bar and beats the 0.46 of predicting no change, and of 0.47 eV, with 12 of 18 large changes in the right direction, under the rules as first written, where predicting no change gives 0.39", "least_change_taken_as_resolved": "0.55 eV"}}, "failed": {"a clean boundary's energy": "an error in a change of 0.60 in the logarithm, against a bar of 0.30 and 0.50 for predicting no change"}}, "limits": "Three ordered boundaries stand for a polycrystal's. The sites fill independently, so solutes neither attract nor repel one another, beyond their own images 7 to 10 Å away. Whether the solute would dissolve or precipitate isn't tested. A site is set aside if the boundary rebuilds around it and stays so without the solute. In the small cell one grain can slide about 1 Å towards a solute. Such sites are kept, and their number is rough. A solute with no preference comes out near −0.05 eV, since the sites that are counted can make several monolayers. A solute with spin starts from one state in each cell, and no lower one is sought. In test cells of non-magnetic metals, of which only Cu's had a grain boundary, other starts lowered none by more than 0.13 eV, except Co in Au (0.7 eV).", "values": [{"property": "volume that one dissolved atom adds", "value": 9.986, "unit": "Å³"}, {"property": "free energy of segregation to the boundaries", "value": -0.466, "unit": "eV"}, {"property": "segregation energy at the deepest site that was calculated", "value": -0.772, "unit": "eV"}], "free_energy_of_segregation_eV_by_kelvin": {"400": -0.505, "500": -0.493, "600": -0.479, "700": -0.466, "800": -0.455, "900": -0.445}, "report": "Al is fcc here, with a = 3.993 Å and a bulk modulus of 92 GPa.\nIn the grain, In (in place of one Al, 12 neighbours at 2.91 Å and the next at 3.98) changes the volume by +9.99 Å³, or +63% of one Al atom's. The learned potential PET-OMat relaxed that cell, and r²SCAN's forces on it were too small to ask for a further step.\nThe energy to move one In from the grain to each site, without vibrations, so that a negative one attracts it. The learned potential PET-OMat picked and first relaxed these sites, and r²SCAN in the DFT code relaxed them further wherever its forces asked for that. A site's number names a place in that clean boundary, and is the same for every solute in this metal. Its count can take in other sites that are nearly alike.\n  Σ5(210) tilt, clean 0.66 J/m² at 0 K:\n    -0.77 eV, counted as 5.6 sites/nm² (in place of one Al, 0.0 Å from site 2, 12 neighbours at 2.99–3.11 Å and the next at 3.99)\n    -0.48 eV, counted as 11.2 sites/nm² (in place of one Al, 0.2 Å from site 3, 11 neighbours at 2.85–3.14 Å and the next at 3.68)\n    -0.39 eV, counted as 11.2 sites/nm² (in place of one Al, 0.1 Å from site 1, with like sites only 2.54 Å apart, 10 neighbours at 2.60–3.14 Å and the next at 3.91)\n  Σ9(221) tilt, clean 0.61 J/m² at 0 K:\n    -0.55 eV, counted as 8.4 sites/nm² (in place of one Al, 0.4 Å from site 5, with like sites only 2.82 Å apart, 14 neighbours at 2.89–3.32 Å and the next at 4.22)\n    -0.43 eV, counted as 8.4 sites/nm² (in place of one Al, 0.1 Å from site 1, with like sites only 2.82 Å apart, 10 neighbours at 2.70–2.99 Å and the next at 3.83)\n    -0.38 eV, counted as 8.4 sites/nm² (in place of one Al, with the grains slid, 10 neighbours at 2.70–3.08 Å and the next at 3.57)\n  Σ5(100) twist, clean 0.49 J/m² at 0 K:\n    -0.49 eV, counted as 5.0 sites/nm² (in place of one Al, 0.0 Å from site 2, 12 neighbours at 2.94–3.04 Å and the next at 3.96)\n    -0.37 eV, counted as 20.1 sites/nm² (in place of one Al, 0.1 Å from site 1, with like sites only 2.62 Å apart, 10 neighbours at 2.69–2.99 Å and the next at 3.43)\n    -0.03 eV, counted as 20.1 sites/nm² (in place of one Al, 0.1 Å from site 3, with like sites only 2.79 Å apart, 12 neighbours at 2.83–3.02 Å and the next at 3.90)\nTo the three boundaries together, at 700 K and a quarter of a monolayer, the free energy of segregation is -0.47 eV. It would be -0.54 without the vibrations and thermal expansion, which are the learned potential's, on the structures that it relaxed.", "cells": [{"cell": "clean grain", "dft_version": "0.2.0", "k_mesh": [8, 8, 8], "energy_eV": -58364.29508489518, "stress_GPa": [[-0.036, 0.0, -0.0], [0.0, -0.036, 0.0], [-0.0, 0.0, -0.036]], "total_site_moment_bohr_magnetons": 0.0, "start_made_by": "the ideal lattice", "start_angstrom": {"symbols": ["Al", "Al", "Al", "Al", "Al", "Al", "Al", "Al", "Al", "Al", "Al", "Al", "Al", "Al", "Al", "Al", "Al", "Al", "Al", "Al", "Al", "Al", "Al", "Al", "Al", "Al", "Al", "Al", "Al", "Al", "Al", "Al", "Al", "Al", "Al", "Al", "Al", "Al", "Al", "Al", "Al", "Al", "Al", "Al", "Al", "Al", "Al", "Al", "Al", "Al", "Al", "Al", "Al", "Al", "Al", "Al", "Al", "Al", "Al", "Al", "Al", "Al", "Al", "Al", "Al", "Al", "Al", "Al", "Al", "Al", "Al", "Al", "Al", "Al", "Al", "Al", "Al", "Al", "Al", "Al", "Al", "Al", "Al", "Al", "Al", "Al", "Al", "Al", "Al", "Al", "Al", "Al", "Al", "Al", "Al", "Al", "Al", "Al", "Al", "Al", "Al", "Al", "Al", "Al", "Al", "Al", "Al", "Al"], "cell": [[11.9796, 0.0, 0.0], [0.0, 11.9796, 0.0], [0.0, 0.0, 11.9796]], "positions": [[0.0, 0.0, 0.0], [0.0, 1.9966, 1.9966], [1.9966, 0.0, 1.9966], [1.9966, 1.9966, 0.0], [0.0, 0.0, 3.9932], [0.0, 1.9966, 5.9898], [1.9966, 0.0, 5.9898], [1.9966, 1.9966, 3.9932], [0.0, 0.0, 7.9864], [0.0, 1.9966, 9.983], [1.9966, 0.0, 9.983], [1.9966, 1.9966, 7.9864], [0.0, 3.9932, 0.0], [0.0, 5.9898, 1.9966], [1.9966, 3.9932, 1.9966], [1.9966, 5.9898, 0.0], [0.0, 3.9932, 3.9932], [0.0, 5.9898, 5.9898], [1.9966, 3.9932, 5.9898], [1.9966, 5.9898, 3.9932], [0.0, 3.9932, 7.9864], [0.0, 5.9898, 9.983], [1.9966, 3.9932, 9.983], [1.9966, 5.9898, 7.9864], [0.0, 7.9864, 0.0], [0.0, 9.983, 1.9966], [1.9966, 7.9864, 1.9966], [1.9966, 9.983, 0.0], [0.0, 7.9864, 3.9932], [0.0, 9.983, 5.9898], [1.9966, 7.9864, 5.9898], [1.9966, 9.983, 3.9932], [0.0, 7.9864, 7.9864], [0.0, 9.983, 9.983], [1.9966, 7.9864, 9.983], [1.9966, 9.983, 7.9864], [3.9932, 0.0, 0.0], [3.9932, 1.9966, 1.9966], [5.9898, 0.0, 1.9966], [5.9898, 1.9966, 0.0], [3.9932, 0.0, 3.9932], [3.9932, 1.9966, 5.9898], [5.9898, 0.0, 5.9898], [5.9898, 1.9966, 3.9932], [3.9932, 0.0, 7.9864], [3.9932, 1.9966, 9.983], [5.9898, 0.0, 9.983], [5.9898, 1.9966, 7.9864], [3.9932, 3.9932, 0.0], [3.9932, 5.9898, 1.9966], [5.9898, 3.9932, 1.9966], [5.9898, 5.9898, 0.0], [3.9932, 3.9932, 3.9932], [3.9932, 5.9898, 5.9898], [5.9898, 3.9932, 5.9898], [5.9898, 5.9898, 3.9932], [3.9932, 3.9932, 7.9864], [3.9932, 5.9898, 9.983], [5.9898, 3.9932, 9.983], [5.9898, 5.9898, 7.9864], [3.9932, 7.9864, 0.0], [3.9932, 9.983, 1.9966], [5.9898, 7.9864, 1.9966], [5.9898, 9.983, 0.0], [3.9932, 7.9864, 3.9932], [3.9932, 9.983, 5.9898], [5.9898, 7.9864, 5.9898], [5.9898, 9.983, 3.9932], [3.9932, 7.9864, 7.9864], [3.9932, 9.983, 9.983], [5.9898, 7.9864, 9.983], [5.9898, 9.983, 7.9864], [7.9864, 0.0, 0.0], [7.9864, 1.9966, 1.9966], [9.983, 0.0, 1.9966], [9.983, 1.9966, 0.0], [7.9864, 0.0, 3.9932], [7.9864, 1.9966, 5.9898], [9.983, 0.0, 5.9898], [9.983, 1.9966, 3.9932], [7.9864, 0.0, 7.9864], [7.9864, 1.9966, 9.983], [9.983, 0.0, 9.983], [9.983, 1.9966, 7.9864], [7.9864, 3.9932, 0.0], [7.9864, 5.9898, 1.9966], [9.983, 3.9932, 1.9966], [9.983, 5.9898, 0.0], [7.9864, 3.9932, 3.9932], [7.9864, 5.9898, 5.9898], [9.983, 3.9932, 5.9898], [9.983, 5.9898, 3.9932], [7.9864, 3.9932, 7.9864], [7.9864, 5.9898, 9.983], [9.983, 3.9932, 9.983], [9.983, 5.9898, 7.9864], [7.9864, 7.9864, 0.0], [7.9864, 9.983, 1.9966], [9.983, 7.9864, 1.9966], [9.983, 9.983, 0.0], [7.9864, 7.9864, 3.9932], [7.9864, 9.983, 5.9898], [9.983, 7.9864, 5.9898], [9.983, 9.983, 3.9932], [7.9864, 7.9864, 7.9864], [7.9864, 9.983, 9.983], [9.983, 7.9864, 9.983], [9.983, 9.983, 7.9864]]}, "relaxed_by_dft_angstrom": {"symbols": ["Al", "Al", "Al", "Al", "Al", "Al", "Al", "Al", "Al", "Al", "Al", "Al", "Al", "Al", "Al", "Al", "Al", "Al", "Al", "Al", "Al", "Al", "Al", "Al", "Al", "Al", "Al", "Al", "Al", "Al", "Al", "Al", "Al", "Al", "Al", "Al", "Al", "Al", "Al", "Al", "Al", "Al", "Al", "Al", "Al", "Al", "Al", "Al", "Al", "Al", "Al", "Al", "Al", "Al", "Al", "Al", "Al", "Al", "Al", "Al", "Al", "Al", "Al", "Al", "Al", "Al", "Al", "Al", "Al", "Al", "Al", "Al", "Al", "Al", "Al", "Al", "Al", "Al", "Al", "Al", "Al", "Al", "Al", "Al", "Al", "Al", "Al", "Al", "Al", "Al", "Al", "Al", "Al", "Al", "Al", "Al", "Al", "Al", "Al", "Al", "Al", "Al", "Al", "Al", "Al", "Al", "Al", "Al"], "cell": [[11.9796, 0.0, 0.0], [0.0, 11.9796, 0.0], [0.0, 0.0, 11.9796]], "positions": [[0.0, 0.0, -0.0], [0.0, 1.9966, 1.9966], [1.9966, 0.0, 1.9966], [1.9966, 1.9966, -0.0], [0.0, 0.0, 3.9932], [0.0, 1.9966, 5.9898], [1.9966, 0.0, 5.9898], [1.9966, 1.9966, 3.9932], [0.0, 0.0, 7.9864], [0.0, 1.9966, 9.983], [1.9966, 0.0, 9.983], [1.9966, 1.9966, 7.9864], [0.0, 3.9932, -0.0], [0.0, 5.9898, 1.9966], [1.9966, 3.9932, 1.9966], [1.9966, 5.9898, -0.0], [0.0, 3.9932, 3.9932], [0.0, 5.9898, 5.9898], [1.9966, 3.9932, 5.9898], [1.9966, 5.9898, 3.9932], [0.0, 3.9932, 7.9864], [0.0, 5.9898, 9.983], [1.9966, 3.9932, 9.983], [1.9966, 5.9898, 7.9864], [0.0, 7.9864, -0.0], [0.0, 9.983, 1.9966], [1.9966, 7.9864, 1.9966], [1.9966, 9.983, -0.0], [0.0, 7.9864, 3.9932], [0.0, 9.983, 5.9898], [1.9966, 7.9864, 5.9898], [1.9966, 9.983, 3.9932], [0.0, 7.9864, 7.9864], [0.0, 9.983, 9.983], [1.9966, 7.9864, 9.983], [1.9966, 9.983, 7.9864], [3.9932, 0.0, -0.0], [3.9932, 1.9966, 1.9966], [5.9898, 0.0, 1.9966], [5.9898, 1.9966, -0.0], [3.9932, 0.0, 3.9932], [3.9932, 1.9966, 5.9898], [5.9898, 0.0, 5.9898], [5.9898, 1.9966, 3.9932], [3.9932, 0.0, 7.9864], [3.9932, 1.9966, 9.983], [5.9898, 0.0, 9.983], [5.9898, 1.9966, 7.9864], [3.9932, 3.9932, -0.0], [3.9932, 5.9898, 1.9966], [5.9898, 3.9932, 1.9966], [5.9898, 5.9898, -0.0], [3.9932, 3.9932, 3.9932], [3.9932, 5.9898, 5.9898], [5.9898, 3.9932, 5.9898], [5.9898, 5.9898, 3.9932], [3.9932, 3.9932, 7.9864], [3.9932, 5.9898, 9.983], [5.9898, 3.9932, 9.983], [5.9898, 5.9898, 7.9864], [3.9932, 7.9864, -0.0], [3.9932, 9.983, 1.9966], [5.9898, 7.9864, 1.9966], [5.9898, 9.983, -0.0], [3.9932, 7.9864, 3.9932], [3.9932, 9.983, 5.9898], [5.9898, 7.9864, 5.9898], [5.9898, 9.983, 3.9932], [3.9932, 7.9864, 7.9864], [3.9932, 9.983, 9.983], [5.9898, 7.9864, 9.983], [5.9898, 9.983, 7.9864], [7.9864, 0.0, -0.0], [7.9864, 1.9966, 1.9966], [9.983, 0.0, 1.9966], [9.983, 1.9966, -0.0], [7.9864, 0.0, 3.9932], [7.9864, 1.9966, 5.9898], [9.983, 0.0, 5.9898], [9.983, 1.9966, 3.9932], [7.9864, 0.0, 7.9864], [7.9864, 1.9966, 9.983], [9.983, 0.0, 9.983], [9.983, 1.9966, 7.9864], [7.9864, 3.9932, -0.0], [7.9864, 5.9898, 1.9966], [9.983, 3.9932, 1.9966], [9.983, 5.9898, -0.0], [7.9864, 3.9932, 3.9932], [7.9864, 5.9898, 5.9898], [9.983, 3.9932, 5.9898], [9.983, 5.9898, 3.9932], [7.9864, 3.9932, 7.9864], [7.9864, 5.9898, 9.983], [9.983, 3.9932, 9.983], [9.983, 5.9898, 7.9864], [7.9864, 7.9864, -0.0], [7.9864, 9.983, 1.9966], [9.983, 7.9864, 1.9966], [9.983, 9.983, -0.0], [7.9864, 7.9864, 3.9932], [7.9864, 9.983, 5.9898], [9.983, 7.9864, 5.9898], [9.983, 9.983, 3.9932], [7.9864, 7.9864, 7.9864], [7.9864, 9.983, 9.983], [9.983, 7.9864, 9.983], [9.983, 9.983, 7.9864]]}}, {"cell": "grain with one In", "site": "in place of one Al, 12 neighbours at 2.91 Å and the next at 3.98", "energy_from_the_grain_eV": 0.0, "k_mesh": [8, 8, 8], "energy_eV": -63434.83575929732, "stress_GPa": [[-0.5692, 0.0, -0.0], [0.0, -0.5692, -0.0], [-0.0, -0.0, -0.5692]], "total_site_moment_bohr_magnetons": 0.0, "start_made_by": "relaxation in the learned potential PET-OMat", "start_angstrom": {"symbols": ["In", "Al", "Al", "Al", "Al", "Al", "Al", "Al", "Al", "Al", "Al", "Al", "Al", "Al", "Al", "Al", "Al", "Al", "Al", "Al", "Al", "Al", "Al", "Al", "Al", "Al", "Al", "Al", "Al", "Al", "Al", "Al", "Al", "Al", "Al", "Al", "Al", "Al", "Al", "Al", "Al", "Al", "Al", "Al", "Al", "Al", "Al", "Al", "Al", "Al", "Al", "Al", "Al", "Al", "Al", "Al", "Al", "Al", "Al", "Al", "Al", "Al", "Al", "Al", "Al", "Al", "Al", "Al", "Al", "Al", "Al", "Al", "Al", "Al", "Al", "Al", "Al", "Al", "Al", "Al", "Al", "Al", "Al", "Al", "Al", "Al", "Al", "Al", "Al", "Al", "Al", "Al", "Al", "Al", "Al", "Al", "Al", "Al", "Al", "Al", "Al", "Al", "Al", "Al", "Al", "Al", "Al", "Al"], "cell": [[11.9796, 0.0, 0.0], [0.0, 11.9796, 0.0], [0.0, 0.0, 11.9796]], "positions": [[0.001141, 0.002503, 0.005775], [0.001141, 2.057175, 2.060447], [2.055813, 0.002503, 2.060447], [2.055813, 2.057175, 0.005775], [0.001141, 0.002503, 3.989408], [0.001141, 1.9966, 5.995575], [1.995238, 0.002503, 5.995575], [2.006705, 2.008066, 4.011711], [0.001141, 0.002503, 8.001742], [0.001141, 2.057175, 9.930703], [2.055813, 0.002503, 9.930703], [2.006705, 2.008066, 7.979439], [0.001141, 3.986136, 0.005775], [0.001141, 5.992303, 1.999872], [2.006705, 4.008439, 2.011338], [1.995238, 5.992303, 0.005775], [0.001141, 4.014509, 4.017781], [0.001141, 5.992303, 5.995575], [2.001854, 3.999952, 5.995575], [2.001854, 5.992303, 4.003224], [0.001141, 4.014509, 7.973369], [0.001141, 5.992303, 9.991279], [2.006705, 4.008439, 9.979812], [2.001854, 5.992303, 7.987926], [0.001141, 7.99847, 0.005775], [0.001141, 9.927431, 2.060447], [2.006705, 7.976167, 2.011338], [2.055813, 9.927431, 0.005775], [0.001141, 7.970097, 4.017781], [0.001141, 9.988007, 5.995575], [2.001854, 7.984654, 5.995575], [2.006705, 9.97654, 4.011711], [0.001141, 7.970097, 7.973369], [0.001141, 9.927431, 9.930703], [2.006705, 7.976167, 9.979812], [2.006705, 9.97654, 7.979439], [3.984775, 0.002503, 0.005775], [4.007077, 2.008066, 2.011338], [5.990941, 0.002503, 1.999872], [5.990941, 1.9966, 0.005775], [4.013147, 0.002503, 4.017781], [3.998591, 2.003216, 5.995575], [5.990941, 0.002503, 5.995575], [5.990941, 2.003216, 4.003224], [4.013147, 0.002503, 7.973369], [4.007077, 2.008066, 9.979812], [5.990941, 0.002503, 9.991279], [5.990941, 2.003216, 7.987926], [4.013147, 4.014509, 0.005775], [3.998591, 5.992303, 2.006488], [5.990941, 3.999952, 2.006488], [5.990941, 5.992303, 0.005775], [3.99804, 3.999402, 4.002674], [3.995839, 5.992303, 5.995575], [5.990941, 3.997201, 5.995575], [5.990941, 5.992303, 4.000473], [3.99804, 3.999402, 7.988477], [3.998591, 5.992303, 9.984663], [5.990941, 3.999952, 9.984663], [5.990941, 5.992303, 7.990677], [4.013147, 7.970097, 0.005775], [4.007077, 9.97654, 2.011338], [5.990941, 7.984654, 2.006488], [5.990941, 9.988007, 0.005775], [3.99804, 7.985205, 4.002674], [3.998591, 9.981391, 5.995575], [5.990941, 7.987405, 5.995575], [5.990941, 9.981391, 4.003224], [3.99804, 7.985205, 7.988477], [4.007077, 9.97654, 9.979812], [5.990941, 7.984654, 9.984663], [5.990941, 9.981391, 7.987926], [7.997108, 0.002503, 0.005775], [7.974806, 2.008066, 2.011338], [9.92607, 0.002503, 2.060447], [9.92607, 2.057175, 0.005775], [7.968736, 0.002503, 4.017781], [7.983292, 2.003216, 5.995575], [9.986645, 0.002503, 5.995575], [9.975178, 2.008066, 4.011711], [7.968736, 0.002503, 7.973369], [7.974806, 2.008066, 9.979812], [9.92607, 0.002503, 9.930703], [9.975178, 2.008066, 7.979439], [7.968736, 4.014509, 0.005775], [7.983292, 5.992303, 2.006488], [9.975178, 4.008439, 2.011338], [9.986645, 5.992303, 0.005775], [7.983843, 3.999402, 4.002674], [7.986044, 5.992303, 5.995575], [9.980029, 3.999952, 5.995575], [9.980029, 5.992303, 4.003224], [7.983843, 3.999402, 7.988477], [7.983292, 5.992303, 9.984663], [9.975178, 4.008439, 9.979812], [9.980029, 5.992303, 7.987926], [7.968736, 7.970097, 0.005775], [7.974806, 9.97654, 2.011338], [9.975178, 7.976167, 2.011338], [9.92607, 9.927431, 0.005775], [7.983843, 7.985205, 4.002674], [7.983292, 9.981391, 5.995575], [9.980029, 7.984654, 5.995575], [9.975178, 9.97654, 4.011711], [7.983843, 7.985205, 7.988477], [7.974806, 9.97654, 9.979812], [9.975178, 7.976167, 9.979812], [9.975178, 9.97654, 7.979439]]}, "relaxed_by_dft_angstrom": {"symbols": ["In", "Al", "Al", "Al", "Al", "Al", "Al", "Al", "Al", "Al", "Al", "Al", "Al", "Al", "Al", "Al", "Al", "Al", "Al", "Al", "Al", "Al", "Al", "Al", "Al", "Al", "Al", "Al", "Al", "Al", "Al", "Al", "Al", "Al", "Al", "Al", "Al", "Al", "Al", "Al", "Al", "Al", "Al", "Al", "Al", "Al", "Al", "Al", "Al", "Al", "Al", "Al", "Al", "Al", "Al", "Al", "Al", "Al", "Al", "Al", "Al", "Al", "Al", "Al", "Al", "Al", "Al", "Al", "Al", "Al", "Al", "Al", "Al", "Al", "Al", "Al", "Al", "Al", "Al", "Al", "Al", "Al", "Al", "Al", "Al", "Al", "Al", "Al", "Al", "Al", "Al", "Al", "Al", "Al", "Al", "Al", "Al", "Al", "Al", "Al", "Al", "Al", "Al", "Al", "Al", "Al", "Al", "Al"], "cell": [[11.9796, 0.0, 0.0], [0.0, 11.9796, 0.0], [0.0, 0.0, 11.9796]], "positions": [[0.001141, 0.002503, 0.005775], [0.001141, 2.057175, 2.060447], [2.055813, 0.002503, 2.060447], [2.055813, 2.057175, 0.005775], [0.001141, 0.002503, 3.989408], [0.001141, 1.9966, 5.995575], [1.995238, 0.002503, 5.995575], [2.006704, 2.008066, 4.011711], [0.001141, 0.002503, 8.001742], [0.001141, 2.057175, 9.930703], [2.055813, 0.002503, 9.930703], [2.006704, 2.008066, 7.979439], [0.001141, 3.986136, 0.005775], [0.001141, 5.992303, 1.999872], [2.006704, 4.008439, 2.011338], [1.995238, 5.992303, 0.005775], [0.001141, 4.014509, 4.017781], [0.001141, 5.992303, 5.995575], [2.001854, 3.999952, 5.995575], [2.001854, 5.992303, 4.003224], [0.001141, 4.014509, 7.973369], [0.001141, 5.992303, 9.991279], [2.006704, 4.008439, 9.979812], [2.001854, 5.992303, 7.987926], [0.001141, 7.99847, 0.005775], [0.001141, 9.927431, 2.060447], [2.006704, 7.976167, 2.011338], [2.055813, 9.927431, 0.005775], [0.001141, 7.970097, 4.017781], [0.001141, 9.988007, 5.995575], [2.001854, 7.984654, 5.995575], [2.006704, 9.97654, 4.011711], [0.001141, 7.970097, 7.973369], [0.001141, 9.927431, 9.930703], [2.006704, 7.976167, 9.979812], [2.006704, 9.97654, 7.979439], [3.984774, 0.002503, 0.005775], [4.007077, 2.008066, 2.011338], [5.990941, 0.002503, 1.999872], [5.990941, 1.9966, 0.005775], [4.013147, 0.002503, 4.017781], [3.99859, 2.003216, 5.995575], [5.990941, 0.002503, 5.995575], [5.990941, 2.003216, 4.003224], [4.013147, 0.002503, 7.973369], [4.007077, 2.008066, 9.979812], [5.990941, 0.002503, 9.991279], [5.990941, 2.003216, 7.987926], [4.013147, 4.014509, 0.005775], [3.99859, 5.992303, 2.006488], [5.990941, 3.999952, 2.006488], [5.990941, 5.992303, 0.005775], [3.99804, 3.999402, 4.002674], [3.995839, 5.992303, 5.995575], [5.990941, 3.997201, 5.995575], [5.990941, 5.992303, 4.000473], [3.99804, 3.999402, 7.988477], [3.99859, 5.992303, 9.984663], [5.990941, 3.999952, 9.984663], [5.990941, 5.992303, 7.990677], [4.013147, 7.970097, 0.005775], [4.007077, 9.97654, 2.011338], [5.990941, 7.984654, 2.006488], [5.990941, 9.988007, 0.005775], [3.99804, 7.985205, 4.002674], [3.99859, 9.981391, 5.995575], [5.990941, 7.987405, 5.995575], [5.990941, 9.981391, 4.003224], [3.99804, 7.985205, 7.988477], [4.007077, 9.97654, 9.979812], [5.990941, 7.984654, 9.984663], [5.990941, 9.981391, 7.987926], [7.997108, 0.002503, 0.005775], [7.974806, 2.008066, 2.011338], [9.926069, 0.002503, 2.060447], [9.926069, 2.057175, 0.005775], [7.968736, 0.002503, 4.017781], [7.983292, 2.003216, 5.995575], [9.986645, 0.002503, 5.995575], [9.975178, 2.008066, 4.011711], [7.968736, 0.002503, 7.973369], [7.974806, 2.008066, 9.979812], [9.926069, 0.002503, 9.930703], [9.975178, 2.008066, 7.979439], [7.968736, 4.014509, 0.005775], [7.983292, 5.992303, 2.006488], [9.975178, 4.008439, 2.011338], [9.986645, 5.992303, 0.005775], [7.983843, 3.999402, 4.002674], [7.986044, 5.992303, 5.995575], [9.980029, 3.999952, 5.995575], [9.980029, 5.992303, 4.003224], [7.983843, 3.999402, 7.988477], [7.983292, 5.992303, 9.984663], [9.975178, 4.008439, 9.979812], [9.980029, 5.992303, 7.987926], [7.968736, 7.970097, 0.005775], [7.974806, 9.97654, 2.011338], [9.975178, 7.976167, 2.011338], [9.926069, 9.927431, 0.005775], [7.983843, 7.985205, 4.002674], [7.983292, 9.981391, 5.995575], [9.980029, 7.984654, 5.995575], [9.975178, 9.97654, 4.011711], [7.983843, 7.985205, 7.988477], [7.974806, 9.97654, 9.979812], [9.975178, 7.976167, 9.979812], [9.975178, 9.97654, 7.979439]]}}, {"cell": "clean Σ5(210) tilt boundary", "dft_version": "0.2.0", "k_mesh": [6, 6, 3], "energy_eV": -47550.19484533505, "stress_GPa": [[1.1474, -0.0081, -0.0305], [-0.0081, 1.0438, -0.0202], [-0.0305, -0.0202, -0.1638]], "total_site_moment_bohr_magnetons": 0.0, "start_made_by": "relaxation in the learned potential PET-OMat", "start_angstrom": {"symbols": ["Al", "Al", "Al", "Al", "Al", "Al", "Al", "Al", "Al", "Al", "Al", "Al", "Al", "Al", "Al", "Al", "Al", "Al", "Al", "Al", "Al", "Al", "Al", "Al", "Al", "Al", "Al", "Al", "Al", "Al", "Al", "Al", "Al", "Al", "Al", "Al", "Al", "Al", "Al", "Al", "Al", "Al", "Al", "Al", "Al", "Al", "Al", "Al", "Al", "Al", "Al", "Al", "Al", "Al", "Al", "Al", "Al", "Al", "Al", "Al", "Al", "Al", "Al", "Al", "Al", "Al", "Al", "Al", "Al", "Al", "Al", "Al", "Al", "Al", "Al", "Al", "Al", "Al", "Al", "Al", "Al", "Al", "Al", "Al", "Al", "Al", "Al", "Al"], "cell": [[7.9864, 0.0, 0.0], [0.0, 8.929067, 0.0], [1.963323, -0.967316, 20.647925]], "positions": [[3.969121, 7.983656, 16.327994], [3.970422, 5.319845, 17.03033], [1.972177, 7.093885, 17.963649], [1.97211, 4.444408, 18.904418], [3.968736, 6.201106, 19.753597], [9.958331, -0.945847, 20.659217], [2.005004, 1.803582, 0.916911], [4.00163, 3.560279, 1.76609], [4.001562, 0.910802, 2.706859], [2.003317, 2.684842, 3.640178], [2.004619, 0.021032, 4.342514], [1.979569, 6.159783, 15.052795], [3.98274, 8.010216, 13.777139], [1.985715, 0.882248, 13.066823], [1.986866, 7.1207, 12.142896], [3.984285, 0.014464, 11.191094], [7.97837, 6.23461, 10.335254], [1.989455, 7.990224, 9.479414], [3.986874, 0.883988, 8.527612], [3.988024, 7.122439, 7.603685], [1.990999, -0.005528, 6.893369], [3.99417, 1.844905, 5.617713], [5.965721, 3.519122, 16.327994], [5.967022, 0.855312, 17.03033], [3.968777, 2.629352, 17.963649], [3.96871, -0.020125, 18.904418], [5.965336, 1.736572, 19.753597], [3.968531, 3.518686, 20.659217], [4.001604, 6.268115, 0.916911], [5.99823, 8.024813, 1.76609], [5.998162, 5.375336, 2.706859], [3.999917, 7.149376, 3.640178], [4.001219, 4.485565, 4.342514], [3.976169, 1.695249, 15.052795], [5.97934, 3.545683, 13.777139], [3.982315, 5.346782, 13.066823], [3.983466, 2.656167, 12.142896], [5.980885, 4.478997, 11.191094], [1.98857, 1.770077, 10.335254], [3.986055, 3.52569, 9.479414], [5.983474, 5.348521, 8.527612], [5.984624, 2.657906, 7.603685], [3.987599, 4.459005, 6.893369], [5.99077, 6.309438, 5.617713], [7.962321, 7.983656, 16.327994], [7.963622, 5.319845, 17.03033], [5.965377, 7.093885, 17.963649], [5.96531, 4.444408, 18.904418], [7.961936, 6.201106, 19.753597], [5.965131, -0.945847, 20.659217], [5.998204, 1.803582, 0.916911], [7.99483, 3.560279, 1.76609], [7.994762, 0.910802, 2.706859], [5.996517, 2.684842, 3.640178], [5.997819, 0.021032, 4.342514], [5.972769, 6.159783, 15.052795], [7.97594, 8.010216, 13.777139], [5.978915, 0.882248, 13.066823], [5.980066, 7.1207, 12.142896], [7.977485, 0.014464, 11.191094], [3.98517, 6.23461, 10.335254], [5.982655, 7.990224, 9.479414], [7.980074, 0.883988, 8.527612], [7.981224, 7.122439, 7.603685], [5.984199, -0.005528, 6.893369], [7.98737, 1.844905, 5.617713], [1.972521, 3.519122, 16.327994], [1.973822, 0.855312, 17.03033], [7.961977, 2.629352, 17.963649], [7.96191, -0.020125, 18.904418], [1.972136, 1.736572, 19.753597], [7.961731, 3.518686, 20.659217], [7.994804, 6.268115, 0.916911], [2.00503, 8.024813, 1.76609], [2.004962, 5.375336, 2.706859], [7.993117, 7.149376, 3.640178], [7.994419, 4.485565, 4.342514], [7.969369, 1.695249, 15.052795], [1.98614, 3.545683, 13.777139], [7.975515, 5.346782, 13.066823], [7.976666, 2.656167, 12.142896], [1.987685, 4.478997, 11.191094], [5.98177, 1.770077, 10.335254], [7.979255, 3.52569, 9.479414], [1.990274, 5.348521, 8.527612], [1.991424, 2.657906, 7.603685], [7.980799, 4.459005, 6.893369], [1.99757, 6.309438, 5.617713]]}, "relaxed_by_dft_angstrom": {"symbols": ["Al", "Al", "Al", "Al", "Al", "Al", "Al", "Al", "Al", "Al", "Al", "Al", "Al", "Al", "Al", "Al", "Al", "Al", "Al", "Al", "Al", "Al", "Al", "Al", "Al", "Al", "Al", "Al", "Al", "Al", "Al", "Al", "Al", "Al", "Al", "Al", "Al", "Al", "Al", "Al", "Al", "Al", "Al", "Al", "Al", "Al", "Al", "Al", "Al", "Al", "Al", "Al", "Al", "Al", "Al", "Al", "Al", "Al", "Al", "Al", "Al", "Al", "Al", "Al", "Al", "Al", "Al", "Al", "Al", "Al", "Al", "Al", "Al", "Al", "Al", "Al", "Al", "Al", "Al", "Al", "Al", "Al", "Al", "Al", "Al", "Al", "Al", "Al"], "cell": [[7.9864, 0.0, 0.0], [0.0, 8.929067, 0.0], [1.963323, -0.967316, 20.647925]], "positions": [[3.97259, 7.97898, 16.325213], [3.972203, 5.308927, 17.015453], [1.974022, 7.07277, 17.953382], [1.972997, 4.421212, 18.898987], [3.969067, 6.188509, 19.753048], [9.958331, -0.945848, 20.659217], [2.004673, 1.816178, 0.91746], [4.000743, 3.583476, 1.771521], [3.999718, 0.931918, 2.717126], [2.001537, 2.695761, 3.655055], [2.00115, 0.025707, 4.345295], [1.978063, 6.17674, 15.056726], [3.980667, 8.007582, 13.782592], [1.9841, 0.87279, 13.089037], [1.985766, 7.104908, 12.143829], [3.983712, 0.001213, 11.19996], [7.97837, 6.234611, 10.335254], [1.990027, 8.003474, 9.470548], [3.987973, 0.89978, 8.526679], [3.98964, 7.131898, 7.581471], [1.993072, -0.002894, 6.887916], [3.995676, 1.827947, 5.613782], [5.96919, 3.514447, 16.325213], [5.968803, 0.844393, 17.015453], [3.970622, 2.608236, 17.953382], [3.969597, -0.043322, 18.898987], [5.965667, 1.723976, 19.753048], [3.968531, 3.518686, 20.659217], [4.001273, 6.280712, 0.91746], [5.997343, 8.04801, 1.771521], [5.996318, 5.396451, 2.717126], [3.998137, 7.160294, 3.655055], [3.99775, 4.490241, 4.345295], [3.974663, 1.712207, 15.056726], [5.977267, 3.543048, 13.782592], [3.9807, 5.337323, 13.089037], [3.982366, 2.640374, 12.143829], [5.980312, 4.465747, 11.19996], [1.98857, 1.770077, 10.335254], [3.986627, 3.538941, 9.470548], [5.984573, 5.364313, 8.526679], [5.98624, 2.667364, 7.581471], [3.989672, 4.461639, 6.887916], [5.992276, 6.292481, 5.613782], [7.96579, 7.97898, 16.325213], [7.965403, 5.308927, 17.015453], [5.967222, 7.07277, 17.953382], [5.966197, 4.421212, 18.898987], [7.962267, 6.188509, 19.753048], [5.965131, -0.945848, 20.659217], [5.997873, 1.816178, 0.91746], [7.993943, 3.583476, 1.771521], [7.992918, 0.931918, 2.717126], [5.994737, 2.695761, 3.655055], [5.99435, 0.025707, 4.345295], [5.971263, 6.17674, 15.056726], [7.973867, 8.007582, 13.782592], [5.9773, 0.87279, 13.089037], [5.978966, 7.104908, 12.143829], [7.976912, 0.001213, 11.19996], [3.98517, 6.234611, 10.335254], [5.983227, 8.003474, 9.470548], [7.981173, 0.89978, 8.526679], [7.98284, 7.131898, 7.581471], [5.986272, -0.002894, 6.887916], [7.988876, 1.827947, 5.613782], [1.97599, 3.514447, 16.325213], [1.975603, 0.844393, 17.015453], [7.963822, 2.608236, 17.953382], [7.962797, -0.043322, 18.898987], [1.972467, 1.723976, 19.753048], [7.961731, 3.518686, 20.659217], [7.994473, 6.280712, 0.91746], [2.004143, 8.04801, 1.771521], [2.003118, 5.396451, 2.717126], [7.991337, 7.160294, 3.655055], [7.99095, 4.490241, 4.345295], [7.967863, 1.712207, 15.056726], [1.984067, 3.543048, 13.782592], [7.9739, 5.337323, 13.089037], [7.975566, 2.640374, 12.143829], [1.987112, 4.465747, 11.19996], [5.98177, 1.770077, 10.335254], [7.979827, 3.538941, 9.470548], [1.991373, 5.364313, 8.526679], [1.99304, 2.667364, 7.581471], [7.982872, 4.461639, 6.887916], [1.999076, 6.292481, 5.613782]]}}, {"cell": "Σ5(210) tilt boundary with one In", "site": "in place of one Al, 0.0 Å from site 2, 12 neighbours at 2.99–3.11 Å and the next at 3.99", "energy_from_the_grain_eV": -0.772, "k_mesh": [6, 6, 3], "energy_eV": -52621.50502844421, "stress_GPa": [[0.717, -0.0068, -0.0227], [-0.0068, 0.5522, -0.0211], [-0.0227, -0.0211, -0.8056]], "total_site_moment_bohr_magnetons": 0.0, "start_made_by": "relaxation in the learned potential PET-OMat", "start_angstrom": {"symbols": ["Al", "Al", "Al", "Al", "Al", "Al", "Al", "Al", "Al", "Al", "Al", "Al", "Al", "Al", "Al", "Al", "Al", "Al", "Al", "Al", "Al", "Al", "Al", "Al", "Al", "Al", "Al", "Al", "Al", "Al", "Al", "Al", "Al", "Al", "Al", "Al", "Al", "Al", "Al", "Al", "Al", "Al", "Al", "In", "Al", "Al", "Al", "Al", "Al", "Al", "Al", "Al", "Al", "Al", "Al", "Al", "Al", "Al", "Al", "Al", "Al", "Al", "Al", "Al", "Al", "Al", "Al", "Al", "Al", "Al", "Al", "Al", "Al", "Al", "Al", "Al", "Al", "Al", "Al", "Al", "Al", "Al", "Al", "Al", "Al", "Al", "Al", "Al"], "cell": [[7.9864, 0.0, 0.0], [0.0, 8.929067, 0.0], [1.963323, -0.967316, 20.647925]], "positions": [[3.969495, 7.978076, 16.330925], [3.970159, 5.305739, 17.007163], [1.971866, 7.070042, 17.946402], [1.972498, 4.419722, 18.887184], [3.968183, 6.188264, 19.734301], [9.952884, -0.945853, 20.6435], [2.003439, 1.811957, 0.892456], [3.999717, 3.576503, 1.750111], [3.997638, 0.935646, 2.702621], [1.999796, 2.66326, 3.619593], [1.999332, 0.018521, 4.345818], [1.976261, 6.182766, 15.070041], [3.983765, 8.014782, 13.796975], [1.985578, 0.875766, 13.115163], [1.987422, 7.109931, 12.174701], [3.992573, 0.007923, 11.225144], [7.977318, 6.237922, 10.382995], [1.992533, 8.020678, 9.518031], [3.987806, 0.91435, 8.553707], [3.95741, 7.146645, 7.673997], [1.992836, -9.7e-05, 6.900161], [3.983659, 1.841579, 5.621052], [5.967018, 3.514739, 16.330723], [5.966805, 0.84208, 17.008975], [3.969174, 2.60374, 17.945133], [3.969542, -0.045608, 18.888687], [5.96539, 1.71989, 19.738719], [3.967803, 3.513117, 20.634115], [4.004173, 6.277114, 0.882963], [5.99655, 8.046588, 1.7692], [5.994702, 5.373012, 2.676001], [3.962655, 7.163462, 3.572756], [3.927942, 4.469649, 4.332767], [3.972545, 1.717581, 15.068094], [5.978872, 3.54672, 13.798188], [3.982709, 5.340875, 13.118214], [3.985073, 2.642341, 12.169176], [5.982869, 4.465935, 11.232346], [1.991198, 1.77354, 10.374363], [3.989122, 3.541115, 9.50229], [5.98629, 5.352331, 8.577924], [5.987381, 2.711447, 7.597388], [3.926058, 4.453598, 6.911909], [5.991261, 6.281752, 5.621693], [7.962246, 7.980445, 16.332702], [7.96315, 5.307966, 17.009814], [5.965685, 7.070307, 17.945915], [5.965861, 4.419896, 18.887041], [7.961653, 6.189116, 19.741852], [5.969343, -0.946412, 20.643828], [5.996972, 1.812027, 0.910592], [7.992997, 3.576772, 1.750118], [7.991761, 0.935719, 2.70328], [5.993307, 2.729236, 3.650348], [5.99145, 0.089683, 4.339967], [5.9697, 6.183998, 15.067112], [7.974061, 8.014429, 13.798777], [5.978941, 0.877299, 13.112081], [5.981297, 7.110671, 12.165743], [7.973353, 0.007611, 11.225696], [3.990729, 6.238374, 10.382361], [5.985868, 8.010358, 9.484162], [7.98526, 0.915236, 8.555051], [8.01772, 7.145666, 7.675957], [5.989249, 0.073982, 6.909493], [7.998797, 1.841796, 5.620456], [1.971929, 3.513777, 16.332069], [1.97372, 0.841594, 17.010598], [7.961399, 2.604004, 17.946946], [7.962508, -0.043416, 18.893539], [1.971923, 1.719951, 19.738529], [7.960934, 3.511115, 20.636084], [7.989593, 6.277656, 0.883808], [2.002784, 8.057304, 1.736859], [2.000889, 5.385203, 2.658935], [8.023607, 7.164563, 3.575595], [8.05513, 4.470581, 4.333472], [7.967214, 1.717423, 15.067793], [1.986033, 3.546825, 13.799138], [7.975145, 5.340515, 13.119059], [7.977299, 2.642724, 12.169544], [1.990207, 4.467652, 11.235401], [5.984713, 1.774762, 10.356042], [7.982999, 3.541644, 9.503042], [1.993563, 5.362847, 8.594589], [1.994927, 2.646656, 7.625372], [8.049226, 4.45205, 6.912444], [1.998056, 6.316541, 5.622562]]}, "relaxed_by_dft_angstrom": {"symbols": ["Al", "Al", "Al", "Al", "Al", "Al", "Al", "Al", "Al", "Al", "Al", "Al", "Al", "Al", "Al", "Al", "Al", "Al", "Al", "Al", "Al", "Al", "Al", "Al", "Al", "Al", "Al", "Al", "Al", "Al", "Al", "Al", "Al", "Al", "Al", "Al", "Al", "Al", "Al", "Al", "Al", "Al", "Al", "In", "Al", "Al", "Al", "Al", "Al", "Al", "Al", "Al", "Al", "Al", "Al", "Al", "Al", "Al", "Al", "Al", "Al", "Al", "Al", "Al", "Al", "Al", "Al", "Al", "Al", "Al", "Al", "Al", "Al", "Al", "Al", "Al", "Al", "Al", "Al", "Al", "Al", "Al", "Al", "Al", "Al", "Al", "Al", "Al"], "cell": [[7.9864, 0.0, 0.0], [0.0, 8.929067, 0.0], [1.963323, -0.967316, 20.647925]], "positions": [[3.970105, 7.969866, 16.331646], [3.971124, 5.301769, 17.012211], [1.971171, 7.069836, 17.950518], [1.970384, 4.423963, 18.887802], [3.967436, 6.19242, 19.737291], [9.952032, -0.945307, 20.64918], [2.002678, 1.812257, 0.896274], [3.996405, 3.578972, 1.749585], [3.996667, 0.939259, 2.701544], [2.001688, 2.674631, 3.620334], [2.00246, 0.025043, 4.345201], [1.978941, 6.171306, 15.066353], [3.988389, 8.014502, 13.79536], [1.987263, 0.878253, 13.105445], [1.988879, 7.11533, 12.175756], [3.991087, 0.012786, 11.21815], [7.978906, 6.239398, 10.382984], [1.990672, 8.014369, 9.51718], [3.984077, 0.909972, 8.550424], [3.955144, 7.140075, 7.680326], [1.992622, -0.006796, 6.899074], [3.987944, 1.851549, 5.620813], [5.966859, 3.501934, 16.331366], [5.966461, 0.835719, 17.017733], [3.968432, 2.602651, 17.949373], [3.967394, -0.041939, 18.893866], [5.965475, 1.723794, 19.742656], [3.966441, 3.515173, 20.635937], [4.000066, 6.276605, 0.885301], [5.995456, 8.043903, 1.76958], [5.995844, 5.375657, 2.666912], [3.963473, 7.169058, 3.57235], [3.942751, 4.479098, 4.333323], [3.977404, 1.704092, 15.065314], [5.981329, 3.542986, 13.796995], [3.984561, 5.343185, 13.111524], [3.986478, 2.64661, 12.167349], [5.982152, 4.470795, 11.229539], [1.989591, 1.774691, 10.370915], [3.983593, 3.541193, 9.506482], [5.984029, 5.347785, 8.583844], [5.985669, 2.705202, 7.609124], [3.932366, 4.452486, 6.911089], [5.99116, 6.307754, 5.623019], [7.963182, 7.969899, 16.33295], [7.963414, 5.301334, 17.01272], [5.965948, 7.069509, 17.951231], [5.965621, 4.42306, 18.888396], [7.960484, 6.191693, 19.743957], [5.967471, -0.94536, 20.649217], [5.996033, 1.81245, 0.91233], [7.994762, 3.578373, 1.74917], [7.995263, 0.939166, 2.7018], [5.994499, 2.730799, 3.641471], [5.995112, 0.096642, 4.336077], [5.973852, 6.170089, 15.066993], [7.973886, 8.015287, 13.795927], [5.980814, 0.879586, 13.096466], [5.982399, 7.113553, 12.16511], [7.973421, 0.013028, 11.218443], [3.987172, 6.239293, 10.38243], [5.983652, 8.006562, 9.485973], [7.984516, 0.909819, 8.550043], [8.015898, 7.139933, 7.681554], [5.985434, 0.07302, 6.910315], [7.995434, 1.850283, 5.621499], [1.97364, 3.502748, 16.331579], [1.974695, 0.836289, 17.015354], [7.962184, 2.601783, 17.947752], [7.961279, -0.04179, 18.896562], [1.969026, 1.723863, 19.741521], [7.960205, 3.513236, 20.638619], [7.992052, 6.276605, 0.885079], [2.002443, 8.052923, 1.740881], [2.002805, 5.385311, 2.665277], [8.02599, 7.169064, 3.572385], [8.047366, 4.478994, 4.332826], [7.968561, 1.703181, 15.064355], [1.987615, 3.54381, 13.797602], [7.976368, 5.343697, 13.112031], [7.97771, 2.647323, 12.166413], [1.988954, 4.473565, 11.233141], [5.982967, 1.777478, 10.350583], [7.983439, 3.541491, 9.506002], [1.991125, 5.356291, 8.587155], [1.992554, 2.645002, 7.629557], [8.039888, 4.451898, 6.910685], [1.998304, 6.312619, 5.620956]]}}, {"cell": "Σ5(210) tilt boundary with one In", "site": "in place of one Al, 0.2 Å from site 3, 11 neighbours at 2.85–3.14 Å and the next at 3.68", "energy_from_the_grain_eV": -0.481, "k_mesh": [6, 6, 3], "energy_eV": -52621.223805882015, "stress_GPa": [[0.6552, -0.0072, -0.0206], [-0.0072, 0.4525, 0.0764], [-0.0206, 0.0764, -0.6204]], "total_site_moment_bohr_magnetons": 0.0, "start_made_by": "relaxation in the learned potential PET-OMat", "start_angstrom": {"symbols": ["Al", "Al", "Al", "Al", "Al", "Al", "Al", "Al", "Al", "Al", "Al", "Al", "Al", "Al", "Al", "Al", "Al", "Al", "Al", "Al", "Al", "Al", "Al", "In", "Al", "Al", "Al", "Al", "Al", "Al", "Al", "Al", "Al", "Al", "Al", "Al", "Al", "Al", "Al", "Al", "Al", "Al", "Al", "Al", "Al", "Al", "Al", "Al", "Al", "Al", "Al", "Al", "Al", "Al", "Al", "Al", "Al", "Al", "Al", "Al", "Al", "Al", "Al", "Al", "Al", "Al", "Al", "Al", "Al", "Al", "Al", "Al", "Al", "Al", "Al", "Al", "Al", "Al", "Al", "Al", "Al", "Al", "Al", "Al", "Al", "Al", "Al", "Al"], "cell": [[7.9864, 0.0, 0.0], [0.0, 8.929067, 0.0], [1.963323, -0.967316, 20.647925]], "positions": [[3.818099, 7.864628, 16.329538], [3.932441, 5.280947, 17.069497], [1.97631, 7.027447, 18.094432], [1.975197, 4.381972, 18.944329], [3.98929, 6.166589, 19.801664], [9.960016, -0.949166, 20.710855], [2.004927, 1.804206, 0.942875], [4.002559, 3.569402, 1.791645], [4.000048, 0.919806, 2.727272], [2.003283, 2.686392, 3.676883], [2.00722, 0.018002, 4.363098], [1.977182, 6.122037, 15.022165], [3.972899, 8.035684, 13.79156], [1.981872, 0.878075, 13.000817], [1.984769, 7.11789, 12.136321], [3.996079, 0.0208, 11.191723], [7.975325, 6.257713, 10.328221], [1.989335, 8.024108, 9.472353], [3.987125, 0.919748, 8.527701], [3.988821, 7.150082, 7.580293], [1.991493, 0.012666, 6.899044], [3.99418, 1.827954, 5.627167], [5.969104, 3.6492, 16.34156], [5.970472, 0.792848, 16.625991], [3.972365, 2.609024, 17.981603], [3.972559, -0.061492, 18.905188], [5.968149, 1.706709, 19.769338], [3.968863, 3.504747, 20.701235], [4.003343, 6.270148, 0.955326], [5.995146, 8.040674, 1.797612], [5.9974, 5.387763, 2.746445], [3.998113, 7.149891, 3.679736], [3.997149, 4.477975, 4.362963], [3.80457, 1.770673, 14.939302], [5.975616, 3.569062, 13.793529], [3.992226, 5.368801, 13.072161], [3.988838, 2.673134, 12.128732], [5.978867, 4.494564, 11.201264], [1.987972, 1.795152, 10.315634], [3.988445, 3.560227, 9.46571], [5.982969, 5.383676, 8.530106], [5.985363, 2.682944, 7.584152], [3.989454, 4.47737, 6.898594], [5.989307, 6.29274, 5.630875], [8.1257, 7.864243, 16.328845], [8.006774, 5.280075, 17.069737], [5.969673, 7.026055, 17.934228], [5.968315, 4.397738, 18.944019], [7.947043, 6.166379, 19.801335], [5.967117, -0.952541, 20.659498], [6.001486, 1.803926, 0.943297], [7.996054, 3.571469, 1.806604], [7.992825, 0.923277, 2.753091], [5.992428, 2.686137, 3.677357], [5.986563, 0.017126, 4.36396], [5.971107, 6.232731, 15.062747], [7.977667, 8.03519, 13.790329], [5.974708, 0.901041, 13.1217], [5.976729, 7.143194, 12.148799], [7.962183, 0.020544, 11.191079], [3.985741, 6.258014, 10.329219], [5.982433, 8.019622, 9.467631], [7.979784, 0.919839, 8.528029], [7.98157, 7.149364, 7.578466], [5.984634, 0.012699, 6.899807], [7.987395, 1.828204, 5.630085], [1.977203, 3.498239, 16.320935], [1.976508, 0.85163, 17.06909], [7.965821, 2.608788, 17.981731], [7.964603, -0.061511, 18.905347], [1.975024, 1.708667, 19.796352], [7.965752, 3.504095, 20.70132], [7.996179, 6.271344, 0.951729], [2.009189, 8.041002, 1.797118], [2.003581, 5.387946, 2.746621], [7.991254, 7.15493, 3.683431], [7.990041, 4.48205, 4.36438], [8.135086, 1.770327, 14.937524], [1.980435, 3.594418, 13.750756], [7.958532, 5.369967, 13.069192], [7.965571, 2.672563, 12.126989], [1.986434, 4.485865, 11.183371], [5.979871, 1.793288, 10.339003], [7.976352, 3.559863, 9.466196], [1.990351, 5.387713, 8.52461], [1.992596, 2.686319, 7.575938], [7.979572, 4.476859, 6.899058], [1.99787, 6.293792, 5.63037]]}, "relaxed_by_dft_angstrom": {"symbols": ["Al", "Al", "Al", "Al", "Al", "Al", "Al", "Al", "Al", "Al", "Al", "Al", "Al", "Al", "Al", "Al", "Al", "Al", "Al", "Al", "Al", "Al", "Al", "In", "Al", "Al", "Al", "Al", "Al", "Al", "Al", "Al", "Al", "Al", "Al", "Al", "Al", "Al", "Al", "Al", "Al", "Al", "Al", "Al", "Al", "Al", "Al", "Al", "Al", "Al", "Al", "Al", "Al", "Al", "Al", "Al", "Al", "Al", "Al", "Al", "Al", "Al", "Al", "Al", "Al", "Al", "Al", "Al", "Al", "Al", "Al", "Al", "Al", "Al", "Al", "Al", "Al", "Al", "Al", "Al", "Al", "Al", "Al", "Al", "Al", "Al", "Al", "Al"], "cell": [[7.9864, 0.0, 0.0], [0.0, 8.929067, 0.0], [1.963323, -0.967316, 20.647925]], "positions": [[3.865502, 7.872654, 16.328151], [3.941387, 5.280748, 17.065984], [1.974583, 7.039547, 18.046248], [1.974205, 4.399652, 18.938428], [3.976865, 6.167136, 19.791155], [9.959502, -0.960136, 20.696944], [2.003723, 1.797768, 0.941348], [4.001695, 3.563932, 1.790186], [4.001301, 0.92005, 2.727683], [2.004824, 2.690524, 3.671017], [2.006669, 0.024561, 4.361161], [1.979448, 6.127775, 15.04273], [3.976546, 8.040344, 13.786904], [1.984708, 0.891659, 13.021264], [1.986131, 7.128404, 12.141775], [3.989324, 0.024229, 11.19004], [7.973854, 6.256273, 10.330235], [1.987935, 8.017586, 9.475461], [3.986246, 0.915099, 8.525244], [3.987017, 7.147319, 7.586236], [1.989264, 0.013186, 6.90052], [3.995036, 1.839592, 5.625285], [5.967689, 3.624183, 16.328905], [5.970659, 0.813841, 16.774515], [3.956858, 2.617988, 17.992224], [3.955299, -0.065536, 18.920015], [5.96667, 1.709083, 19.782652], [3.968295, 3.501626, 20.694397], [4.002106, 6.26134, 0.946996], [5.993733, 8.033322, 1.792532], [5.998067, 5.386889, 2.739748], [3.99968, 7.157481, 3.675293], [4.000009, 4.48953, 4.35773], [3.856307, 1.768376, 14.961919], [5.978331, 3.569518, 13.78289], [3.986234, 5.369318, 13.067016], [3.984455, 2.672839, 12.12763], [5.979411, 4.493706, 11.197045], [1.987061, 1.793009, 10.318611], [3.987719, 3.556519, 9.46801], [5.98099, 5.382957, 8.523978], [5.982801, 2.682678, 7.588178], [3.98653, 4.479272, 6.895664], [5.991365, 6.305737, 5.628024], [8.073875, 7.872149, 16.327567], [7.99586, 5.280563, 17.065301], [5.967627, 7.012435, 17.957286], [5.966748, 4.399615, 18.935952], [7.956625, 6.166993, 19.790116], [5.966094, -0.960507, 20.662339], [6.00037, 1.797787, 0.940582], [7.99436, 3.567149, 1.796686], [7.995118, 0.921598, 2.739228], [5.994783, 2.691143, 3.669876], [5.993808, 0.024963, 4.358898], [5.972401, 6.202189, 15.051745], [7.979549, 8.039121, 13.785558], [5.978289, 0.903901, 13.093236], [5.979005, 7.140336, 12.14574], [7.969662, 0.024007, 11.189503], [3.986512, 6.256456, 10.329585], [5.980897, 8.019143, 9.471173], [7.976548, 0.915655, 8.525391], [7.979612, 7.147461, 7.588052], [5.983154, 0.013999, 6.897396], [7.986795, 1.841245, 5.626102], [1.975658, 3.494096, 16.32848], [1.976082, 0.833605, 17.045167], [7.978439, 2.618828, 17.991805], [7.979579, -0.06589, 18.919379], [1.973343, 1.706498, 19.782975], [7.96333, 3.501659, 20.693636], [7.995089, 6.26441, 0.944993], [2.009057, 8.033076, 1.793855], [2.004698, 5.386504, 2.739112], [7.992876, 7.156419, 3.673761], [7.993776, 4.48695, 4.360957], [8.091222, 1.764454, 14.959696], [1.984335, 3.584648, 13.762468], [7.969491, 5.369113, 13.066865], [7.973666, 2.672846, 12.127254], [1.986202, 4.491156, 11.184679], [5.979894, 1.789691, 10.334406], [7.973921, 3.556458, 9.468532], [1.988955, 5.381965, 8.524584], [1.990589, 2.683855, 7.582753], [7.979372, 4.479818, 6.897737], [1.997213, 6.306151, 5.629057]]}}, {"cell": "Σ5(210) tilt boundary with one In", "site": "in place of one Al, 0.1 Å from site 1, with like sites only 2.54 Å apart, 10 neighbours at 2.60–3.14 Å and the next at 3.91", "energy_from_the_grain_eV": -0.39, "k_mesh": [6, 6, 3], "energy_eV": -52621.12059704876, "stress_GPa": [[0.7099, -0.0046, -0.0173], [-0.0046, 0.4144, 0.0328], [-0.0173, 0.0328, -0.8572]], "total_site_moment_bohr_magnetons": 0.0, "start_made_by": "relaxation in the learned potential PET-OMat", "start_angstrom": {"symbols": ["Al", "Al", "Al", "Al", "Al", "Al", "Al", "Al", "Al", "Al", "Al", "Al", "In", "Al", "Al", "Al", "Al", "Al", "Al", "Al", "Al", "Al", "Al", "Al", "Al", "Al", "Al", "Al", "Al", "Al", "Al", "Al", "Al", "Al", "Al", "Al", "Al", "Al", "Al", "Al", "Al", "Al", "Al", "Al", "Al", "Al", "Al", "Al", "Al", "Al", "Al", "Al", "Al", "Al", "Al", "Al", "Al", "Al", "Al", "Al", "Al", "Al", "Al", "Al", "Al", "Al", "Al", "Al", "Al", "Al", "Al", "Al", "Al", "Al", "Al", "Al", "Al", "Al", "Al", "Al", "Al", "Al", "Al", "Al", "Al", "Al", "Al", "Al"], "cell": [[7.9864, 0.0, 0.0], [0.0, 8.929067, 0.0], [1.963323, -0.967316, 20.647925]], "positions": [[3.971969, 7.964232, 16.482859], [3.972396, 5.287574, 17.017818], [1.954689, 7.053382, 17.99483], [1.985827, 4.408497, 18.928397], [3.970123, 6.184887, 19.772355], [9.956668, -0.950866, 20.685717], [2.0059, 1.818187, 0.955864], [4.004362, 3.580343, 1.788233], [4.00002, 0.92994, 2.729913], [2.001573, 2.695609, 3.6733], [2.000482, 0.02179, 4.344165], [1.89371, 6.092748, 15.113187], [3.980537, 8.072826, 13.882384], [1.910136, 0.927104, 13.026039], [1.951368, 7.105576, 12.089195], [3.9842, 0.029057, 11.138767], [7.978667, 6.241369, 10.282846], [1.991306, 8.020298, 9.438134], [3.988185, 0.926769, 8.487268], [3.990011, 7.147657, 7.567455], [1.99113, 0.009474, 6.875438], [3.995215, 1.830405, 5.608439], [5.997259, 3.494072, 16.351268], [5.976261, 0.836284, 17.053785], [3.971059, 2.608348, 17.978653], [3.970777, -0.028276, 18.970317], [5.968636, 1.719947, 19.780368], [3.969559, 3.51336, 20.686695], [4.000977, 6.276088, 0.939261], [5.998269, 8.043284, 1.789165], [5.995483, 5.39437, 2.731239], [3.997584, 7.158046, 3.66602], [3.997289, 4.488742, 4.351421], [3.970662, 1.886474, 15.124659], [5.99379, 3.544027, 13.790288], [3.981735, 5.304312, 13.079328], [3.981514, 2.629431, 12.149143], [5.970134, 4.474463, 11.184446], [1.987931, 1.792076, 10.296856], [3.986863, 3.554309, 9.460796], [5.979485, 5.379986, 8.511606], [5.989755, 2.685662, 7.555479], [3.989022, 4.474008, 6.885811], [5.989047, 6.292595, 5.610598], [7.965338, 7.954166, 16.331578], [7.965331, 5.282628, 17.093401], [5.987152, 7.05345, 17.994889], [5.955752, 4.408966, 18.928241], [7.963665, 6.174993, 19.795033], [5.968402, -0.951022, 20.685393], [5.998785, 1.810018, 0.931866], [7.992031, 3.579507, 1.786256], [7.992062, 0.930186, 2.731018], [5.993478, 2.693692, 3.664113], [5.993042, 0.022801, 4.344366], [6.053754, 6.089584, 15.109555], [7.971309, 8.001923, 13.776618], [6.04921, 0.925432, 13.021885], [6.012581, 7.104874, 12.08739], [7.977785, 0.016083, 11.161245], [3.984996, 6.255632, 10.32679], [5.983618, 8.020046, 9.438182], [7.981489, 0.91632, 8.504909], [7.982666, 7.146789, 7.551278], [5.987422, 0.00972, 6.875132], [7.9867, 1.830449, 5.610307], [1.94748, 3.493735, 16.350962], [1.967048, 0.835935, 17.053135], [7.964755, 2.589701, 17.997872], [7.963905, -0.060981, 18.917726], [1.971788, 1.719655, 19.779883], [7.962908, 3.51452, 20.681221], [7.996661, 6.275779, 0.939833], [2.004578, 8.042686, 1.784509], [2.00385, 5.393566, 2.731411], [7.991082, 7.158091, 3.667359], [7.989136, 4.487262, 4.345302], [7.965064, 1.673439, 15.070857], [1.965783, 3.548106, 13.790479], [7.973085, 5.345505, 13.056968], [7.975761, 2.698969, 12.086773], [1.998094, 4.475422, 11.184919], [5.982683, 1.792302, 10.296105], [7.980856, 3.559653, 9.438672], [1.996575, 5.380298, 8.511339], [1.990059, 2.685135, 7.554914], [7.982237, 4.479554, 6.877244], [1.998978, 6.29225, 5.610698]]}, "relaxed_by_dft_angstrom": {"symbols": ["Al", "Al", "Al", "Al", "Al", "Al", "Al", "Al", "Al", "Al", "Al", "Al", "In", "Al", "Al", "Al", "Al", "Al", "Al", "Al", "Al", "Al", "Al", "Al", "Al", "Al", "Al", "Al", "Al", "Al", "Al", "Al", "Al", "Al", "Al", "Al", "Al", "Al", "Al", "Al", "Al", "Al", "Al", "Al", "Al", "Al", "Al", "Al", "Al", "Al", "Al", "Al", "Al", "Al", "Al", "Al", "Al", "Al", "Al", "Al", "Al", "Al", "Al", "Al", "Al", "Al", "Al", "Al", "Al", "Al", "Al", "Al", "Al", "Al", "Al", "Al", "Al", "Al", "Al", "Al", "Al", "Al", "Al", "Al", "Al", "Al", "Al", "Al"], "cell": [[7.9864, 0.0, 0.0], [0.0, 8.929067, 0.0], [1.963323, -0.967316, 20.647925]], "positions": [[3.968814, 7.949808, 16.471848], [3.971492, 5.283733, 17.030735], [1.953891, 7.056543, 18.000553], [1.9794, 4.411235, 18.925797], [3.969272, 6.185286, 19.770123], [9.955292, -0.952419, 20.686783], [2.004237, 1.812601, 0.952056], [4.002549, 3.576234, 1.785685], [4.002363, 0.931419, 2.728496], [2.003582, 2.701896, 3.667938], [2.00409, 0.030289, 4.342315], [1.895022, 6.086589, 15.109816], [3.985597, 8.070873, 13.875876], [1.919464, 0.932054, 13.019114], [1.951832, 7.111656, 12.093694], [3.984046, 0.031651, 11.140639], [7.97842, 6.238213, 10.293745], [1.988189, 8.013526, 9.447523], [3.984944, 0.914986, 8.492282], [3.98781, 7.142886, 7.578393], [1.98765, 0.007777, 6.876653], [3.995311, 1.843258, 5.607139], [5.987181, 3.489723, 16.347395], [5.970629, 0.831244, 17.053003], [3.970006, 2.602245, 17.982171], [3.969728, -0.032726, 18.964975], [5.966662, 1.719884, 19.777889], [3.968044, 3.511323, 20.683191], [3.99815, 6.270666, 0.93652], [5.996817, 8.038393, 1.788884], [5.996664, 5.394789, 2.726585], [3.999316, 7.162633, 3.660535], [4.000901, 4.497383, 4.347821], [3.973294, 1.859081, 15.105508], [5.993051, 3.550065, 13.787631], [3.983103, 5.310471, 13.066908], [3.983916, 2.646964, 12.139427], [5.974805, 4.477207, 11.183093], [1.989546, 1.787302, 10.299605], [3.985137, 3.548792, 9.464243], [5.977892, 5.373095, 8.513849], [5.98649, 2.681032, 7.567086], [3.987047, 4.473476, 6.885446], [5.991503, 6.306573, 5.612109], [7.96434, 7.955586, 16.336108], [7.964731, 5.282029, 17.086], [5.984922, 7.056816, 17.998407], [5.959565, 4.411241, 18.925666], [7.961741, 6.177172, 19.792853], [5.967818, -0.952458, 20.686395], [5.997496, 1.805724, 0.932222], [7.991621, 3.576249, 1.786663], [7.992622, 0.931825, 2.730104], [5.995179, 2.69907, 3.660081], [5.99594, 0.03177, 4.346472], [6.056937, 6.084818, 15.107704], [7.977722, 8.012421, 13.778539], [6.048267, 0.931181, 13.017357], [6.018208, 7.112011, 12.092593], [7.97801, 0.019179, 11.163865], [3.984896, 6.25074, 10.325611], [5.982616, 8.013621, 9.448419], [7.979765, 0.910237, 8.507877], [7.980419, 7.142551, 7.57256], [5.9863, 0.009776, 6.879587], [7.987422, 1.845268, 5.610362], [1.955087, 3.489752, 16.347456], [1.971273, 0.831902, 17.054857], [7.962688, 2.592584, 17.987853], [7.962079, -0.053261, 18.920554], [1.971184, 1.719555, 19.777959], [7.961458, 3.509685, 20.679511], [7.996893, 6.270415, 0.936942], [2.004185, 8.039029, 1.781574], [2.004809, 5.393795, 2.727804], [7.992602, 7.162629, 3.658974], [7.992261, 4.497418, 4.345349], [7.969524, 1.681992, 15.068626], [1.97118, 3.552909, 13.787422], [7.975001, 5.353097, 13.057185], [7.977248, 2.694262, 12.096648], [1.993185, 4.477215, 11.182807], [5.980214, 1.787182, 10.299896], [7.978714, 3.550152, 9.44764], [1.994023, 5.373349, 8.513053], [1.988533, 2.679669, 7.566013], [7.980767, 4.481385, 6.880461], [1.997906, 6.304035, 5.612326]]}}, {"cell": "clean Σ9(221) tilt boundary", "dft_version": "0.2.0", "k_mesh": [6, 6, 2], "energy_eV": -51873.95274300951, "stress_GPa": [[0.6653, -0.0, -0.0], [-0.0, 0.4298, -0.0756], [-0.0, -0.0756, -0.1205]], "total_site_moment_bohr_magnetons": 0.0, "start_made_by": "relaxation in the learned potential PET-OMat", "start_angstrom": {"symbols": ["Al", "Al", "Al", "Al", "Al", "Al", "Al", "Al", "Al", "Al", "Al", "Al", "Al", "Al", "Al", "Al", "Al", "Al", "Al", "Al", "Al", "Al", "Al", "Al", "Al", "Al", "Al", "Al", "Al", "Al", "Al", "Al", "Al", "Al", "Al", "Al", "Al", "Al", "Al", "Al", "Al", "Al", "Al", "Al", "Al", "Al", "Al", "Al", "Al", "Al", "Al", "Al", "Al", "Al", "Al", "Al", "Al", "Al", "Al", "Al", "Al", "Al", "Al", "Al", "Al", "Al", "Al", "Al", "Al", "Al", "Al", "Al", "Al", "Al", "Al", "Al", "Al", "Al", "Al", "Al", "Al", "Al", "Al", "Al", "Al", "Al", "Al", "Al", "Al", "Al", "Al", "Al", "Al", "Al", "Al", "Al"], "cell": [[8.470856, 0.0, 0.0], [0.0, 8.470856, 0.0], [-0.0, -1.976533, 22.169873]], "positions": [[0.696981, 6.234235, 17.330133], [2.10879, 0.186205, 16.924385], [0.696981, 1.96728, 18.621892], [2.10879, 4.391044, 18.980704], [0.696981, -1.683618, 19.920353], [2.10879, 0.587889, 20.543976], [0.696981, 2.988031, 21.191383], [2.10879, 5.304702, 21.759375], [0.696981, 1.185464, 0.437215], [2.10879, 3.502134, 1.005208], [0.696981, 5.902277, 1.652615], [2.10879, 8.173784, 2.276238], [0.696981, 2.099122, 3.215887], [2.10879, 4.522885, 3.574698], [0.696981, 6.30396, 5.272205], [2.10879, 0.255931, 4.866457], [0.696981, 2.575184, 16.034259], [2.10879, 4.859469, 15.412936], [0.696981, -1.197228, 14.764753], [2.10879, 1.113983, 14.130154], [0.696981, 3.473735, 13.374828], [2.10879, 5.840253, 12.779496], [0.696981, -0.286709, 12.099228], [2.10879, 2.048191, 11.437266], [0.696981, 4.441974, 10.759324], [2.10879, 6.776875, 10.097363], [0.696981, 0.649913, 9.417095], [2.10879, 3.016431, 8.821762], [0.696981, 5.376183, 8.066436], [2.10879, 7.687393, 7.431838], [0.696981, 1.630697, 6.783655], [2.10879, 3.914982, 6.162332], [3.5206, 6.234235, 17.330133], [4.932409, 0.186205, 16.924385], [3.5206, 1.96728, 18.621892], [4.932409, 4.391044, 18.980704], [3.5206, -1.683618, 19.920353], [4.932409, 0.587889, 20.543976], [3.5206, 2.988031, 21.191383], [4.932409, 5.304702, 21.759375], [3.5206, 1.185464, 0.437215], [4.932409, 3.502134, 1.005208], [3.5206, 5.902277, 1.652615], [4.932409, 8.173784, 2.276238], [3.5206, 2.099122, 3.215887], [4.932409, 4.522885, 3.574698], [3.5206, 6.30396, 5.272205], [4.932409, 0.255931, 4.866457], [3.5206, 2.575184, 16.034259], [4.932409, 4.859469, 15.412936], [3.5206, -1.197228, 14.764753], [4.932409, 1.113983, 14.130154], [3.5206, 3.473735, 13.374828], [4.932409, 5.840253, 12.779496], [3.5206, -0.286709, 12.099228], [4.932409, 2.048191, 11.437266], [3.5206, 4.441974, 10.759324], [4.932409, 6.776875, 10.097363], [3.5206, 0.649913, 9.417095], [4.932409, 3.016431, 8.821762], [3.5206, 5.376183, 8.066436], [4.932409, 7.687393, 7.431838], [3.5206, 1.630697, 6.783655], [4.932409, 3.914982, 6.162332], [6.344218, 6.234235, 17.330133], [7.756028, 0.186205, 16.924385], [6.344218, 1.96728, 18.621892], [7.756028, 4.391044, 18.980704], [6.344218, -1.683618, 19.920353], [7.756028, 0.587889, 20.543976], [6.344218, 2.988031, 21.191383], [7.756028, 5.304702, 21.759375], [6.344218, 1.185464, 0.437215], [7.756028, 3.502134, 1.005208], [6.344218, 5.902277, 1.652615], [7.756028, 8.173784, 2.276238], [6.344218, 2.099122, 3.215887], [7.756028, 4.522885, 3.574698], [6.344218, 6.30396, 5.272205], [7.756028, 0.255931, 4.866457], [6.344218, 2.575184, 16.034259], [7.756028, 4.859469, 15.412936], [6.344218, -1.197228, 14.764753], [7.756028, 1.113983, 14.130154], [6.344218, 3.473735, 13.374828], [7.756028, 5.840253, 12.779496], [6.344218, -0.286709, 12.099228], [7.756028, 2.048191, 11.437266], [6.344218, 4.441974, 10.759324], [7.756028, 6.776875, 10.097363], [6.344218, 0.649913, 9.417095], [7.756028, 3.016431, 8.821762], [6.344218, 5.376183, 8.066436], [7.756028, 7.687393, 7.431838], [6.344218, 1.630697, 6.783655], [7.756028, 3.914982, 6.162332]]}, "relaxed_by_dft_angstrom": {"symbols": ["Al", "Al", "Al", "Al", "Al", "Al", "Al", "Al", "Al", "Al", "Al", "Al", "Al", "Al", "Al", "Al", "Al", "Al", "Al", "Al", "Al", "Al", "Al", "Al", "Al", "Al", "Al", "Al", "Al", "Al", "Al", "Al", "Al", "Al", "Al", "Al", "Al", "Al", "Al", "Al", "Al", "Al", "Al", "Al", "Al", "Al", "Al", "Al", "Al", "Al", "Al", "Al", "Al", "Al", "Al", "Al", "Al", "Al", "Al", "Al", "Al", "Al", "Al", "Al", "Al", "Al", "Al", "Al", "Al", "Al", "Al", "Al", "Al", "Al", "Al", "Al", "Al", "Al", "Al", "Al", "Al", "Al", "Al", "Al", "Al", "Al", "Al", "Al", "Al", "Al", "Al", "Al", "Al", "Al", "Al", "Al"], "cell": [[8.470856, 0.0, 0.0], [0.0, 8.470856, 0.0], [0.0, -1.976533, 22.169873]], "positions": [[0.696981, 6.229001, 17.336479], [2.10879, 0.177222, 16.872557], [0.696981, 1.940327, 18.605692], [2.10879, 4.371226, 19.00581], [0.696981, -1.684727, 19.921226], [2.10879, 0.599334, 20.554629], [0.696981, 2.985345, 21.175423], [2.10879, 5.308832, 21.767718], [0.696981, 1.181334, 0.428872], [2.10879, 3.50482, 1.021167], [0.696981, 5.890831, 1.641961], [2.10879, 8.174893, 2.275364], [0.696981, 2.118939, 3.190781], [2.10879, 4.549839, 3.590899], [0.696981, 6.312944, 5.324033], [2.10879, 0.261165, 4.860111], [0.696981, 2.576846, 16.02574], [2.10879, 4.871409, 15.406802], [0.696981, -1.206397, 14.759712], [2.10879, 1.113511, 14.11714], [0.696981, 3.477314, 13.383515], [2.10879, 5.834682, 12.773413], [0.696981, -0.284554, 12.097152], [2.10879, 2.055143, 11.438552], [0.696981, 4.435023, 10.758039], [2.10879, 6.774719, 10.099438], [0.696981, 0.655483, 9.423177], [2.10879, 3.012851, 8.813076], [0.696981, 5.376655, 8.079451], [2.10879, 7.696562, 7.436878], [0.696981, 1.618757, 6.789789], [2.10879, 3.913319, 6.170851], [3.5206, 6.229001, 17.336479], [4.932409, 0.177222, 16.872557], [3.5206, 1.940327, 18.605692], [4.932409, 4.371226, 19.00581], [3.5206, -1.684727, 19.921226], [4.932409, 0.599334, 20.554629], [3.5206, 2.985345, 21.175423], [4.932409, 5.308832, 21.767718], [3.5206, 1.181334, 0.428872], [4.932409, 3.50482, 1.021167], [3.5206, 5.890831, 1.641961], [4.932409, 8.174893, 2.275364], [3.5206, 2.118939, 3.190781], [4.932409, 4.549839, 3.590899], [3.5206, 6.312944, 5.324033], [4.932409, 0.261165, 4.860111], [3.5206, 2.576846, 16.02574], [4.932409, 4.871409, 15.406802], [3.5206, -1.206397, 14.759712], [4.932409, 1.113511, 14.11714], [3.5206, 3.477314, 13.383515], [4.932409, 5.834682, 12.773413], [3.5206, -0.284554, 12.097152], [4.932409, 2.055143, 11.438552], [3.5206, 4.435023, 10.758039], [4.932409, 6.774719, 10.099438], [3.5206, 0.655483, 9.423177], [4.932409, 3.012851, 8.813076], [3.5206, 5.376655, 8.079451], [4.932409, 7.696562, 7.436878], [3.5206, 1.618757, 6.789789], [4.932409, 3.913319, 6.170851], [6.344218, 6.229001, 17.336479], [7.756028, 0.177222, 16.872557], [6.344218, 1.940327, 18.605692], [7.756028, 4.371226, 19.00581], [6.344218, -1.684727, 19.921226], [7.756028, 0.599334, 20.554629], [6.344218, 2.985345, 21.175423], [7.756028, 5.308832, 21.767718], [6.344218, 1.181334, 0.428872], [7.756028, 3.50482, 1.021167], [6.344218, 5.890831, 1.641961], [7.756028, 8.174893, 2.275364], [6.344218, 2.118939, 3.190781], [7.756028, 4.549839, 3.590899], [6.344218, 6.312944, 5.324033], [7.756028, 0.261165, 4.860111], [6.344218, 2.576846, 16.02574], [7.756028, 4.871409, 15.406802], [6.344218, -1.206397, 14.759712], [7.756028, 1.113511, 14.11714], [6.344218, 3.477314, 13.383515], [7.756028, 5.834682, 12.773413], [6.344218, -0.284554, 12.097152], [7.756028, 2.055143, 11.438552], [6.344218, 4.435023, 10.758039], [7.756028, 6.774719, 10.099438], [6.344218, 0.655483, 9.423177], [7.756028, 3.012851, 8.813076], [6.344218, 5.376655, 8.079451], [7.756028, 7.696562, 7.436878], [6.344218, 1.618757, 6.789789], [7.756028, 3.913319, 6.170851]]}}, {"cell": "Σ9(221) tilt boundary with one In", "site": "in place of one Al, 0.4 Å from site 5, with like sites only 2.82 Å apart, 14 neighbours at 2.89–3.32 Å and the next at 4.22", "energy_from_the_grain_eV": -0.554, "k_mesh": [6, 6, 2], "energy_eV": -56945.060733269536, "stress_GPa": [[0.1919, -0.0, -0.0], [-0.0, -0.0308, 0.1374], [-0.0, 0.1374, -0.3688]], "total_site_moment_bohr_magnetons": 0.0, "start_made_by": "relaxation in the learned potential PET-OMat", "start_angstrom": {"symbols": ["Al", "Al", "Al", "Al", "Al", "Al", "Al", "Al", "Al", "Al", "Al", "Al", "Al", "Al", "Al", "Al", "Al", "Al", "Al", "Al", "Al", "Al", "Al", "Al", "Al", "Al", "Al", "Al", "Al", "Al", "Al", "Al", "Al", "Al", "Al", "Al", "Al", "Al", "Al", "Al", "Al", "Al", "Al", "Al", "Al", "Al", "In", "Al", "Al", "Al", "Al", "Al", "Al", "Al", "Al", "Al", "Al", "Al", "Al", "Al", "Al", "Al", "Al", "Al", "Al", "Al", "Al", "Al", "Al", "Al", "Al", "Al", "Al", "Al", "Al", "Al", "Al", "Al", "Al", "Al", "Al", "Al", "Al", "Al", "Al", "Al", "Al", "Al", "Al", "Al", "Al", "Al", "Al", "Al", "Al", "Al"], "cell": [[8.470856, 0.0, 0.0], [0.0, 8.470856, 0.0], [0.0, -1.976533, 22.169873]], "positions": [[0.69801, 6.62139, 17.395934], [2.10982, 0.442367, 16.745314], [0.698045, 1.824033, 18.688397], [2.109565, 4.258455, 18.381137], [0.696344, -2.316859, 19.98923], [2.109347, 0.116689, 20.406798], [0.69859, 2.573367, 21.243237], [2.109853, 4.830734, 21.929443], [0.694131, 0.710963, 0.374186], [2.108202, 3.058741, 0.937554], [0.706848, 5.428729, 1.805255], [2.098368, 7.756447, 2.392682], [0.678359, 1.713087, 2.928127], [2.101762, 3.964845, 3.640066], [0.645104, 6.352289, 4.80426], [2.064162, 0.460753, 4.937993], [0.6978, 2.873623, 16.150559], [2.109722, 5.177642, 15.498226], [0.69774, -0.951501, 14.748879], [2.109473, 1.418883, 14.159805], [0.6978, 3.759654, 13.493128], [2.109591, 6.087704, 12.81434], [0.69757, -0.000535, 12.145243], [2.109182, 2.336771, 11.502045], [0.698944, 4.686975, 10.818629], [2.111992, 7.037102, 10.181634], [0.693008, 0.906637, 9.48122], [2.109144, 3.247704, 8.875996], [0.704683, 5.639703, 8.159248], [2.09819, 7.9343, 7.501927], [0.671818, 1.846498, 6.851543], [2.072508, 4.16526, 6.272531], [3.521544, 6.6215, 17.394758], [4.933268, 0.442367, 16.745314], [3.521544, 1.824228, 18.68863], [4.933523, 4.258455, 18.381137], [3.521544, -2.314585, 19.985989], [4.933741, 0.116689, 20.406798], [3.521544, 2.571133, 21.244835], [4.933235, 4.830734, 21.929443], [3.521544, 0.711409, 0.371136], [4.934886, 3.058741, 0.937554], [3.521544, 5.420485, 1.789645], [4.94472, 7.756447, 2.392682], [3.521544, 1.696756, 2.936793], [4.941326, 3.964845, 3.640066], [3.521544, 6.413099, 4.998964], [4.978926, 0.460753, 4.937993], [3.521544, 2.873368, 16.150296], [4.933366, 5.177642, 15.498226], [3.521544, -0.951282, 14.747893], [4.933615, 1.418883, 14.159805], [3.521544, 3.759923, 13.493603], [4.933497, 6.087704, 12.81434], [3.521544, 0.000545, 12.144366], [4.933906, 2.336771, 11.502045], [3.521544, 4.684839, 10.817625], [4.931096, 7.037102, 10.181634], [3.521544, 0.908183, 9.478717], [4.933944, 3.247704, 8.875996], [3.521544, 5.629281, 8.154264], [4.944898, 7.9343, 7.501927], [3.521544, 1.847568, 6.842518], [4.97058, 4.16526, 6.272531], [6.345078, 6.62139, 17.395934], [7.756972, 0.441938, 16.745707], [6.345043, 1.824033, 18.688397], [7.756972, 4.258704, 18.381532], [6.346744, -2.316859, 19.98923], [7.756972, 0.116101, 20.405086], [6.344498, 2.573367, 21.243237], [7.756972, 4.828182, 21.941574], [6.348957, 0.710963, 0.374186], [7.756972, 3.073095, 0.937512], [6.33624, 5.428729, 1.805255], [7.756972, 7.728502, 2.414204], [6.364729, 1.713087, 2.928127], [7.756972, 4.007648, 3.640843], [6.397984, 6.352289, 4.80426], [7.756972, 0.361469, 4.93398], [6.345288, 2.873623, 16.150559], [7.756972, 5.177837, 15.498428], [6.345348, -0.951501, 14.748879], [7.756972, 1.419066, 14.160168], [6.345288, 3.759654, 13.493128], [7.756972, 6.087676, 12.813785], [6.345518, -0.000535, 12.145243], [7.756972, 2.338864, 11.500707], [6.344144, 4.686975, 10.818629], [7.756972, 7.036699, 10.179021], [6.350079, 0.906637, 9.48122], [7.756972, 3.261169, 8.872385], [6.338405, 5.639703, 8.159248], [7.756972, 7.893572, 7.474586], [6.37127, 1.846498, 6.851543], [7.756972, 4.250131, 6.256339]]}, "relaxed_by_dft_angstrom": {"symbols": ["Al", "Al", "Al", "Al", "Al", "Al", "Al", "Al", "Al", "Al", "Al", "Al", "Al", "Al", "Al", "Al", "Al", "Al", "Al", "Al", "Al", "Al", "Al", "Al", "Al", "Al", "Al", "Al", "Al", "Al", "Al", "Al", "Al", "Al", "Al", "Al", "Al", "Al", "Al", "Al", "Al", "Al", "Al", "Al", "Al", "Al", "In", "Al", "Al", "Al", "Al", "Al", "Al", "Al", "Al", "Al", "Al", "Al", "Al", "Al", "Al", "Al", "Al", "Al", "Al", "Al", "Al", "Al", "Al", "Al", "Al", "Al", "Al", "Al", "Al", "Al", "Al", "Al", "Al", "Al", "Al", "Al", "Al", "Al", "Al", "Al", "Al", "Al", "Al", "Al", "Al", "Al", "Al", "Al", "Al", "Al"], "cell": [[8.470856, 0.0, 0.0], [0.0, 8.470856, 0.0], [0.0, -1.976533, 22.169873]], "positions": [[0.698937, 6.617372, 17.381515], [2.109856, 0.45109, 16.795633], [0.698047, 1.849467, 18.710143], [2.10966, 4.266695, 18.310955], [0.69529, -2.331218, 19.980996], [2.108882, 0.098599, 20.420738], [0.698734, 2.578391, 21.263471], [2.109588, 4.841178, 21.933116], [0.695433, 0.714931, 0.386706], [2.108766, 3.063986, 0.941072], [0.704791, 5.439025, 1.817992], [2.103115, 7.753013, 2.414443], [0.683875, 1.688625, 2.962514], [2.103956, 3.946919, 3.631493], [0.648012, 6.365286, 4.711647], [2.065036, 0.452628, 4.953256], [0.698531, 2.854234, 16.151592], [2.109581, 5.155153, 15.494597], [0.697677, -0.94912, 14.761337], [2.109929, 1.405721, 14.164231], [0.697935, 3.752544, 13.48046], [2.108871, 6.093755, 12.819883], [0.697814, -0.010209, 12.142274], [2.108558, 2.326442, 11.496323], [0.699218, 4.694408, 10.818604], [2.111719, 7.036202, 10.176878], [0.692305, 0.906957, 9.474395], [2.109278, 3.256031, 8.874683], [0.706617, 5.641503, 8.155399], [2.10001, 7.934419, 7.502888], [0.674565, 1.875797, 6.846515], [2.075355, 4.188809, 6.265201], [3.521544, 6.616288, 17.379192], [4.933232, 0.45109, 16.795633], [3.521544, 1.846518, 18.709287], [4.933428, 4.266695, 18.310955], [3.521544, -2.327072, 19.975973], [4.934206, 0.098599, 20.420738], [3.521544, 2.575316, 21.261631], [4.9335, 4.841178, 21.933116], [3.521544, 0.715186, 0.380455], [4.934322, 3.063986, 0.941072], [3.521544, 5.426747, 1.791944], [4.939973, 7.753013, 2.414443], [3.521544, 1.670081, 2.975176], [4.939132, 3.946919, 3.631493], [3.521544, 6.422642, 4.963224], [4.978052, 0.452628, 4.953256], [3.521544, 2.853524, 16.152696], [4.933507, 5.155153, 15.494597], [3.521544, -0.948482, 14.760692], [4.933159, 1.405721, 14.164231], [3.521544, 3.752857, 13.480371], [4.934217, 6.093755, 12.819883], [3.521544, -0.009288, 12.144393], [4.93453, 2.326442, 11.496323], [3.521544, 4.690224, 10.820448], [4.931369, 7.036202, 10.176878], [3.521544, 0.90758, 9.476018], [4.93381, 3.256031, 8.874683], [3.521544, 5.62766, 8.15822], [4.943078, 7.934419, 7.502888], [3.521544, 1.872134, 6.835455], [4.967733, 4.188809, 6.265201], [6.344151, 6.617372, 17.381515], [7.756972, 0.453485, 16.797581], [6.345041, 1.849467, 18.710143], [7.756972, 4.26769, 18.302474], [6.347798, -2.331218, 19.980996], [7.756972, 0.099678, 20.421356], [6.344354, 2.578391, 21.263471], [7.756972, 4.838318, 21.949068], [6.347655, 0.714931, 0.386706], [7.756972, 3.07807, 0.942621], [6.338297, 5.439025, 1.817992], [7.756972, 7.738732, 2.432312], [6.359213, 1.688625, 2.962514], [7.756972, 3.977499, 3.636383], [6.395076, 6.365286, 4.711647], [7.756972, 0.37364, 4.946958], [6.344557, 2.854234, 16.151592], [7.756972, 5.15558, 15.493044], [6.34541, -0.94912, 14.761337], [7.756972, 1.405203, 14.164615], [6.345153, 3.752544, 13.48046], [7.756972, 6.094109, 12.817435], [6.345274, -0.010209, 12.142274], [7.756972, 2.329033, 11.495837], [6.34387, 4.694408, 10.818604], [7.756972, 7.036357, 10.169557], [6.350783, 0.906957, 9.474395], [7.756972, 3.27221, 8.870151], [6.336471, 5.641503, 8.155399], [7.756972, 7.89357, 7.467886], [6.368523, 1.875797, 6.846515], [7.756972, 4.279651, 6.250676]]}}, {"cell": "Σ9(221) tilt boundary with one In", "site": "in place of one Al, 0.1 Å from site 1, with like sites only 2.82 Å apart, 10 neighbours at 2.70–2.99 Å and the next at 3.83", "energy_from_the_grain_eV": -0.43, "k_mesh": [6, 6, 2], "energy_eV": -56944.91704686011, "stress_GPa": [[0.19, -0.0, -0.0], [-0.0, -0.0119, 0.0782], [-0.0, 0.0782, -0.8275]], "total_site_moment_bohr_magnetons": 0.0, "start_made_by": "relaxation in the learned potential PET-OMat", "start_angstrom": {"symbols": ["Al", "Al", "Al", "Al", "Al", "Al", "Al", "Al", "Al", "Al", "Al", "Al", "Al", "Al", "Al", "Al", "Al", "Al", "Al", "Al", "Al", "Al", "Al", "Al", "Al", "Al", "Al", "Al", "Al", "Al", "Al", "Al", "In", "Al", "Al", "Al", "Al", "Al", "Al", "Al", "Al", "Al", "Al", "Al", "Al", "Al", "Al", "Al", "Al", "Al", "Al", "Al", "Al", "Al", "Al", "Al", "Al", "Al", "Al", "Al", "Al", "Al", "Al", "Al", "Al", "Al", "Al", "Al", "Al", "Al", "Al", "Al", "Al", "Al", "Al", "Al", "Al", "Al", "Al", "Al", "Al", "Al", "Al", "Al", "Al", "Al", "Al", "Al", "Al", "Al", "Al", "Al", "Al", "Al", "Al", "Al"], "cell": [[8.470856, 0.0, 0.0], [0.0, 8.470856, 0.0], [0.0, -1.976533, 22.169873]], "positions": [[0.650867, 6.252766, 17.339588], [2.083628, 0.299439, 16.749996], [0.694852, 1.87584, 18.6173], [2.082458, 4.276031, 19.141096], [0.702949, -1.78057, 19.961238], [2.110506, 0.524846, 20.576448], [0.683435, 2.89101, 21.209194], [2.090986, 5.208851, 21.85099], [0.699661, 1.094777, 0.460723], [2.104023, 3.429513, 1.042767], [0.689685, 5.810885, 1.677921], [2.105057, 8.086284, 2.333746], [0.698122, 2.068188, 3.185146], [2.108598, 4.490444, 3.609183], [0.697155, 6.32518, 5.286957], [2.107772, 0.276281, 4.882307], [0.68889, 2.680808, 16.049367], [2.087178, 4.940308, 15.329512], [0.700295, -1.145736, 14.736256], [2.105261, 1.203185, 14.092148], [0.690129, 3.529355, 13.358897], [2.106269, 5.895476, 12.729277], [0.697414, -0.22104, 12.08772], [2.107034, 2.110606, 11.418242], [0.695826, 4.487436, 10.742056], [2.107971, 6.829494, 10.084666], [0.697394, 0.699641, 9.408931], [2.108934, 3.055648, 8.810266], [0.697419, 5.421997, 8.076881], [2.109743, 7.726408, 7.427591], [0.697111, 1.656562, 6.789785], [2.109209, 3.955521, 6.190718], [3.521544, 6.286932, 17.440376], [4.95946, 0.299439, 16.749996], [3.521544, 1.895375, 18.603552], [4.96063, 4.276031, 19.141096], [3.521544, -1.780387, 20.124065], [4.932581, 0.524846, 20.576448], [3.521544, 2.892118, 21.215037], [4.952101, 5.208851, 21.85099], [3.521544, 1.115582, 0.517939], [4.939064, 3.429513, 1.042767], [3.521544, 5.809604, 1.673823], [4.93803, 8.086284, 2.333746], [3.521544, 2.075907, 3.209234], [4.93449, 4.490444, 3.609183], [3.521544, 6.32589, 5.28685], [4.935315, 0.276281, 4.882307], [3.521544, 2.683405, 16.023918], [4.95591, 4.940308, 15.329512], [3.521544, -1.128561, 14.675259], [4.937826, 1.203185, 14.092148], [3.521544, 3.535445, 13.354572], [4.936818, 5.895476, 12.729277], [3.521544, -0.213933, 12.063268], [4.936054, 2.110606, 11.418242], [3.521544, 4.486835, 10.740511], [4.935117, 6.829494, 10.084666], [3.521544, 0.702668, 9.404321], [4.934153, 3.055648, 8.810266], [3.521544, 5.421319, 8.076964], [4.933344, 7.726408, 7.427591], [3.521544, 1.658017, 6.787633], [4.933879, 3.955521, 6.190718], [6.39222, 6.252766, 17.339588], [7.756972, 0.210211, 16.817987], [6.348236, 1.87584, 18.6173], [7.756972, 4.310384, 18.97703], [6.340138, -1.78057, 19.961238], [7.756972, 0.512226, 20.572201], [6.359652, 2.89101, 21.209194], [7.756972, 5.223791, 21.799707], [6.343426, 1.094777, 0.460723], [7.756972, 3.418826, 1.045957], [6.353402, 5.810885, 1.677921], [7.756972, 8.09493, 2.316702], [6.344966, 2.068188, 3.185146], [7.756972, 4.483812, 3.613672], [6.345932, 6.32518, 5.286957], [7.756972, 0.275324, 4.877242], [6.354197, 2.680808, 16.049367], [7.756972, 4.94064, 15.364685], [6.342792, -1.145736, 14.736256], [7.756972, 1.187675, 14.119553], [6.352958, 3.529355, 13.358897], [7.756972, 5.898199, 12.746869], [6.345673, -0.22104, 12.08772], [7.756972, 2.103434, 11.421187], [6.347262, 4.487436, 10.742056], [7.756972, 6.829784, 10.089214], [6.345694, 0.699641, 9.408931], [7.756972, 3.054206, 8.811896], [6.345669, 5.421997, 8.076881], [7.756972, 7.726426, 7.426371], [6.345976, 1.656562, 6.789785], [7.756972, 3.955055, 6.193691]]}, "relaxed_by_dft_angstrom": {"symbols": ["Al", "Al", "Al", "Al", "Al", "Al", "Al", "Al", "Al", "Al", "Al", "Al", "Al", "Al", "Al", "Al", "Al", "Al", "Al", "Al", "Al", "Al", "Al", "Al", "Al", "Al", "Al", "Al", "Al", "Al", "Al", "Al", "In", "Al", "Al", "Al", "Al", "Al", "Al", "Al", "Al", "Al", "Al", "Al", "Al", "Al", "Al", "Al", "Al", "Al", "Al", "Al", "Al", "Al", "Al", "Al", "Al", "Al", "Al", "Al", "Al", "Al", "Al", "Al", "Al", "Al", "Al", "Al", "Al", "Al", "Al", "Al", "Al", "Al", "Al", "Al", "Al", "Al", "Al", "Al", "Al", "Al", "Al", "Al", "Al", "Al", "Al", "Al", "Al", "Al", "Al", "Al", "Al", "Al", "Al", "Al"], "cell": [[8.470856, 0.0, 0.0], [0.0, 8.470856, 0.0], [0.0, -1.976533, 22.169873]], "positions": [[0.649046, 6.262726, 17.336164], [2.08788, 0.289868, 16.789354], [0.694281, 1.88316, 18.622142], [2.084279, 4.273936, 19.116661], [0.700338, -1.776062, 19.956786], [2.110049, 0.523112, 20.575087], [0.689153, 2.898963, 21.20697], [2.099226, 5.219928, 21.830738], [0.699697, 1.098386, 0.458329], [2.107074, 3.432276, 1.039633], [0.693859, 5.809608, 1.670317], [2.10641, 8.08478, 2.327318], [0.698463, 2.061131, 3.177117], [2.108, 4.491741, 3.610864], [0.697855, 6.330924, 5.299143], [2.10953, 0.280445, 4.877177], [0.69279, 2.665977, 16.049772], [2.083174, 4.925901, 15.329787], [0.699121, -1.145191, 14.73994], [2.10719, 1.195967, 14.098719], [0.692226, 3.532237, 13.36023], [2.108579, 5.898323, 12.739116], [0.697789, -0.223623, 12.088083], [2.10877, 2.111745, 11.422489], [0.69696, 4.489426, 10.744869], [2.108863, 6.828315, 10.085158], [0.697456, 0.700183, 9.415025], [2.109098, 3.057664, 8.811998], [0.697428, 5.423867, 8.076381], [2.109235, 7.728568, 7.428372], [0.697203, 1.653121, 6.792279], [2.109564, 3.952297, 6.193161], [3.521544, 6.257535, 17.408733], [4.955208, 0.289868, 16.789354], [3.521544, 1.901477, 18.610286], [4.958809, 4.273936, 19.116661], [3.521544, -1.76843, 20.075904], [4.933039, 0.523112, 20.575087], [3.521544, 2.900222, 21.215204], [4.943861, 5.219928, 21.830738], [3.521544, 1.109066, 0.49917], [4.936013, 3.432276, 1.039633], [3.521544, 5.81145, 1.672765], [4.936678, 8.08478, 2.327318], [3.521544, 2.070902, 3.195109], [4.935087, 4.491741, 3.610864], [3.521544, 6.330739, 5.297753], [4.933558, 0.280445, 4.877177], [3.521544, 2.668071, 16.028186], [4.959914, 4.925901, 15.329787], [3.521544, -1.128243, 14.687078], [4.935898, 1.195967, 14.098719], [3.521544, 3.538822, 13.357157], [4.934508, 5.898323, 12.739116], [3.521544, -0.216925, 12.070764], [4.934318, 2.111745, 11.422489], [3.521544, 4.491726, 10.741752], [4.934225, 6.828315, 10.085158], [3.521544, 0.70174, 9.409878], [4.93399, 3.057664, 8.811998], [3.521544, 5.42298, 8.074791], [4.933853, 7.728568, 7.428372], [3.521544, 1.654622, 6.789585], [4.933523, 3.952297, 6.193161], [6.394042, 6.262726, 17.336164], [7.756972, 0.221146, 16.833346], [6.348806, 1.88316, 18.622142], [7.756972, 4.312851, 18.991872], [6.34275, -1.776062, 19.956786], [7.756972, 0.514267, 20.576117], [6.353934, 2.898963, 21.20697], [7.756972, 5.225947, 21.796894], [6.34339, 1.098386, 0.458329], [7.756972, 3.42523, 1.038777], [6.349229, 5.809608, 1.670317], [7.756972, 8.09012, 2.307733], [6.344624, 2.061131, 3.177117], [7.756972, 4.484877, 3.611562], [6.345232, 6.330924, 5.299143], [7.756972, 0.279133, 4.869882], [6.350297, 2.665977, 16.049772], [7.756972, 4.931542, 15.375819], [6.343967, -1.145191, 14.73994], [7.756972, 1.182768, 14.117548], [6.350862, 3.532237, 13.36023], [7.756972, 5.896824, 12.75605], [6.345299, -0.223623, 12.088083], [7.756972, 2.10588, 11.427751], [6.346128, 4.489426, 10.744869], [7.756972, 6.827216, 10.090503], [6.345632, 0.700183, 9.415025], [7.756972, 3.056841, 8.814613], [6.34566, 5.423867, 8.076381], [7.756972, 7.729707, 7.428748], [6.345884, 1.653121, 6.792279], [7.756972, 3.952509, 6.19542]]}}, {"cell": "Σ9(221) tilt boundary with one In", "site": "in place of one Al, with the grains slid, 10 neighbours at 2.70–3.08 Å and the next at 3.57", "energy_from_the_grain_eV": -0.382, "k_mesh": [6, 6, 2], "energy_eV": -56944.879096383105, "stress_GPa": [[0.2273, -0.0, -0.0], [-0.0, 0.0425, 0.0104], [-0.0, 0.0104, -0.6499]], "total_site_moment_bohr_magnetons": 0.0, "start_made_by": "relaxation in the learned potential PET-OMat", "start_angstrom": {"symbols": ["Al", "Al", "Al", "Al", "Al", "Al", "Al", "Al", "Al", "Al", "Al", "Al", "Al", "Al", "Al", "Al", "Al", "Al", "Al", "Al", "Al", "Al", "Al", "Al", "Al", "Al", "Al", "Al", "Al", "In", "Al", "Al", "Al", "Al", "Al", "Al", "Al", "Al", "Al", "Al", "Al", "Al", "Al", "Al", "Al", "Al", "Al", "Al", "Al", "Al", "Al", "Al", "Al", "Al", "Al", "Al", "Al", "Al", "Al", "Al", "Al", "Al", "Al", "Al", "Al", "Al", "Al", "Al", "Al", "Al", "Al", "Al", "Al", "Al", "Al", "Al", "Al", "Al", "Al", "Al", "Al", "Al", "Al", "Al", "Al", "Al", "Al", "Al", "Al", "Al", "Al", "Al", "Al", "Al", "Al", "Al"], "cell": [[8.470856, 0.0, 0.0], [0.0, 8.470856, 0.0], [0.0, -1.976533, 22.169873]], "positions": [[0.697874, 6.649183, 17.425072], [2.109735, 0.460744, 16.758645], [0.69843, 1.824469, 18.704103], [2.109735, 4.259037, 18.368977], [0.696062, -2.368532, 20.003728], [2.109735, 0.066612, 20.397339], [0.695557, 2.481276, 21.270832], [2.109735, 4.745146, 21.924933], [0.695004, 0.649214, 0.373594], [2.109735, 2.986008, 0.971533], [0.700146, 5.327371, 1.797748], [2.109735, 7.670379, 2.344526], [0.663822, 1.641759, 2.937913], [2.109735, 3.873201, 3.692014], [0.704754, 6.292469, 4.57996], [2.109735, 0.34646, 4.811265], [0.696507, 2.889492, 16.167267], [2.109735, 5.202308, 15.530412], [0.696547, -0.925649, 14.771246], [2.109735, 1.448714, 14.178482], [0.696985, 3.7873, 13.528266], [2.109735, 6.11514, 12.855761], [0.697231, 0.053968, 12.172008], [2.109735, 2.382945, 11.509501], [0.698694, 4.692179, 10.862454], [2.109735, 7.075368, 10.268809], [0.693425, 0.985816, 9.480124], [2.109735, 3.261725, 8.803928], [0.643814, 5.633177, 8.308516], [2.109735, 7.862569, 7.350832], [0.688423, 2.034131, 6.613711], [2.109735, 4.4905, 6.271685], [3.521595, 6.649183, 17.425072], [4.933936, 0.460204, 16.759236], [3.521039, 1.824469, 18.704103], [4.934207, 4.259117, 18.371581], [3.523407, -2.368532, 20.003728], [4.935066, 0.067718, 20.393542], [3.523912, 2.481276, 21.270832], [4.931541, 4.752431, 21.941358], [3.524466, 0.649214, 0.373594], [4.944653, 2.987447, 0.965136], [3.519323, 5.327371, 1.797748], [4.935483, 7.671046, 2.383427], [3.555647, 1.641759, 2.937913], [4.938496, 3.90261, 3.672878], [3.514715, 6.292469, 4.57996], [4.920713, 0.23157, 4.962422], [3.522962, 2.889492, 16.167267], [4.934269, 5.203959, 15.527328], [3.522922, -0.925649, 14.771246], [4.93523, 1.44763, 14.176324], [3.522485, 3.7873, 13.528266], [4.932724, 6.117518, 12.841235], [3.522239, 0.053968, 12.172008], [4.934098, 2.386814, 11.510233], [3.520776, 4.692179, 10.862454], [4.930646, 7.097804, 10.242641], [3.526044, 0.985816, 9.480124], [4.946215, 3.268351, 8.817422], [3.575655, 5.633177, 8.308516], [4.983977, 8.025019, 7.567309], [3.531046, 2.034131, 6.613711], [4.933028, 4.449495, 6.254319], [6.345163, 6.648133, 17.429258], [7.75639, 0.460204, 16.759236], [6.345163, 1.824994, 18.701613], [7.756118, 4.259117, 18.371581], [6.345163, -2.367148, 20.011521], [7.755259, 0.067718, 20.393542], [6.345163, 2.493258, 21.263719], [7.758785, 4.752431, 21.941358], [6.345163, 0.648408, 0.397021], [7.745673, 2.987447, 0.965136], [6.345163, 5.338717, 1.799861], [7.754842, 7.671046, 2.383427], [6.345163, 1.615874, 3.016388], [7.751829, 3.90261, 3.672878], [6.345163, 6.288698, 4.642099], [7.769612, 0.23157, 4.962422], [6.345163, 2.890651, 16.165282], [7.756056, 5.203959, 15.527328], [6.345163, -0.92832, 14.772164], [7.755096, 1.44763, 14.176324], [6.345163, 3.792263, 13.519532], [7.757601, 6.117518, 12.841235], [6.345163, 0.049617, 12.170855], [7.756228, 2.386814, 11.510233], [6.345163, 4.715071, 10.829731], [7.759679, 7.097804, 10.242641], [6.345163, 0.988708, 9.497893], [7.74411, 3.268351, 8.817422], [6.345163, 5.718709, 8.231303], [7.706348, 8.025019, 7.567309], [6.345163, 1.984825, 6.652374], [7.757297, 4.449495, 6.254319]]}, "relaxed_by_dft_angstrom": {"symbols": ["Al", "Al", "Al", "Al", "Al", "Al", "Al", "Al", "Al", "Al", "Al", "Al", "Al", "Al", "Al", "Al", "Al", "Al", "Al", "Al", "Al", "Al", "Al", "Al", "Al", "Al", "Al", "Al", "Al", "In", "Al", "Al", "Al", "Al", "Al", "Al", "Al", "Al", "Al", "Al", "Al", "Al", "Al", "Al", "Al", "Al", "Al", "Al", "Al", "Al", "Al", "Al", "Al", "Al", "Al", "Al", "Al", "Al", "Al", "Al", "Al", "Al", "Al", "Al", "Al", "Al", "Al", "Al", "Al", "Al", "Al", "Al", "Al", "Al", "Al", "Al", "Al", "Al", "Al", "Al", "Al", "Al", "Al", "Al", "Al", "Al", "Al", "Al", "Al", "Al", "Al", "Al", "Al", "Al", "Al", "Al"], "cell": [[8.470856, 0.0, 0.0], [0.0, 8.470856, 0.0], [0.0, -1.976533, 22.169873]], "positions": [[0.697775, 6.65905, 17.409611], [2.109735, 0.482225, 16.801808], [0.697801, 1.847825, 18.722613], [2.109735, 4.269438, 18.295552], [0.696795, -2.385662, 19.988542], [2.109735, 0.044319, 20.405487], [0.696473, 2.485453, 21.285045], [2.109735, 4.757537, 21.929689], [0.695968, 0.654187, 0.375144], [2.109735, 2.98861, 0.964026], [0.699188, 5.342437, 1.801504], [2.109735, 7.674077, 2.371816], [0.675858, 1.606176, 2.972433], [2.109735, 3.860541, 3.66357], [0.702107, 6.29632, 4.53406], [2.109735, 0.334162, 4.863128], [0.697008, 2.880345, 16.166617], [2.109735, 5.190935, 15.523122], [0.696417, -0.914872, 14.78212], [2.109735, 1.442924, 14.181641], [0.697561, 3.786912, 13.512723], [2.109735, 6.125869, 12.8581], [0.697318, 0.043667, 12.169492], [2.109735, 2.374159, 11.509774], [0.698671, 4.710237, 10.856782], [2.109735, 7.075547, 10.261004], [0.687017, 0.986998, 9.491909], [2.109735, 3.282333, 8.827824], [0.654915, 5.628727, 8.274584], [2.109735, 7.880818, 7.403051], [0.68185, 2.034354, 6.670442], [2.109735, 4.457725, 6.253281], [3.521694, 6.65905, 17.409611], [4.933967, 0.481694, 16.801843], [3.521669, 1.847825, 18.722613], [4.933549, 4.271238, 18.293152], [3.522674, -2.385662, 19.988542], [4.934622, 0.045183, 20.404553], [3.522997, 2.485453, 21.285045], [4.932241, 4.761087, 21.941187], [3.523501, 0.654187, 0.375144], [4.939841, 2.990182, 0.963137], [3.520281, 5.342437, 1.801504], [4.934613, 7.673461, 2.397368], [3.543612, 1.606176, 2.972433], [4.93471, 3.878602, 3.655279], [3.517362, 6.29632, 4.53406], [4.926656, 0.247196, 4.975313], [3.522461, 2.880345, 16.166617], [4.9339, 5.192153, 15.519578], [3.523052, -0.914872, 14.78212], [4.934324, 1.443455, 14.179205], [3.521908, 3.786912, 13.512723], [4.932713, 6.129721, 12.843851], [3.522152, 0.043667, 12.169492], [4.934647, 2.378252, 11.508663], [3.520799, 4.710237, 10.856782], [4.931166, 7.09533, 10.225293], [3.532453, 0.986998, 9.491909], [4.944222, 3.289984, 8.836615], [3.564555, 5.628727, 8.274584], [4.984407, 8.005334, 7.561256], [3.53762, 2.034354, 6.670442], [4.936421, 4.43599, 6.243691], [6.345163, 6.657251, 17.410555], [7.756358, 0.481694, 16.801843], [6.345163, 1.850421, 18.721367], [7.756777, 4.271238, 18.293152], [6.345163, -2.385075, 19.993463], [7.755704, 0.045183, 20.404553], [6.345163, 2.491855, 21.282276], [7.758084, 4.761087, 21.941187], [6.345163, 0.65319, 0.392176], [7.750484, 2.990182, 0.963137], [6.345163, 5.347092, 1.804093], [7.755712, 7.673461, 2.397368], [6.345163, 1.591614, 3.025097], [7.755616, 3.878602, 3.655279], [6.345163, 6.290882, 4.56918], [7.76367, 0.247196, 4.975313], [6.345163, 2.881269, 16.164555], [7.756426, 5.192153, 15.519578], [6.345163, -0.916155, 14.780199], [7.756002, 1.443455, 14.179205], [6.345163, 3.791685, 13.506524], [7.757613, 6.129721, 12.843851], [6.345163, 0.041926, 12.163062], [7.755678, 2.378252, 11.508663], [6.345163, 4.72934, 10.835151], [7.75916, 7.09533, 10.225293], [6.345163, 0.988103, 9.488433], [7.746103, 3.289984, 8.836615], [6.345163, 5.702201, 8.220833], [7.705918, 8.005334, 7.561256], [6.345163, 1.983172, 6.708076], [7.753905, 4.43599, 6.243691]]}}, {"cell": "clean Σ5(100) twist boundary", "dft_version": "0.2.0", "k_mesh": [6, 6, 3], "energy_eV": -54036.166328164334, "stress_GPa": [[-0.0822, -0.0, -0.0], [-0.0, -0.0822, -0.0], [-0.0, -0.0, 0.0607]], "total_site_moment_bohr_magnetons": 0.0, "start_made_by": "relaxation in the learned potential PET-OMat", "start_angstrom": {"symbols": ["Al", "Al", "Al", "Al", "Al", "Al", "Al", "Al", "Al", "Al", "Al", "Al", "Al", "Al", "Al", "Al", "Al", "Al", "Al", "Al", "Al", "Al", "Al", "Al", "Al", "Al", "Al", "Al", "Al", "Al", "Al", "Al", "Al", "Al", "Al", "Al", "Al", "Al", "Al", "Al", "Al", "Al", "Al", "Al", "Al", "Al", "Al", "Al", "Al", "Al", "Al", "Al", "Al", "Al", "Al", "Al", "Al", "Al", "Al", "Al", "Al", "Al", "Al", "Al", "Al", "Al", "Al", "Al", "Al", "Al", "Al", "Al", "Al", "Al", "Al", "Al", "Al", "Al", "Al", "Al", "Al", "Al", "Al", "Al", "Al", "Al", "Al", "Al", "Al", "Al", "Al", "Al", "Al", "Al", "Al", "Al", "Al", "Al", "Al", "Al"], "cell": [[8.470856, -2.823619, 0.0], [2.823619, 8.470856, 0.0], [0.0, 0.0, 20.58118]], "positions": [[8.517348, 2.844556, 16.66995], [2.781932, 2.82742, 16.66995], [2.834589, 5.615518, 16.66995], [8.473259, -2.81125, 16.311256], [8.464691, 0.056458, 16.66995], [9.920621, 4.264508, 18.564726], [4.254542, 4.212245, 18.564726], [7.044739, 1.459731, 18.564726], [1.37866, 1.407468, 18.564726], [9.885069, 1.424179, 18.669781], [8.473259, -2.81125, 0.010575], [8.441166, 0.01329, 0.010575], [8.47418, 2.868081, 0.010575], [2.8251, 2.803895, 0.010575], [2.858114, 5.658686, 0.010575], [1.37866, 1.407468, 2.037605], [9.885069, 1.424179, 1.93255], [9.920621, 4.264508, 2.037605], [4.254542, 4.212245, 2.037605], [7.044739, 1.459731, 2.037605], [2.781932, 2.82742, 3.932381], [2.834589, 5.615518, 3.932381], [5.64964, 2.835988, 4.291075], [8.464691, 0.056458, 3.932381], [8.517348, 2.844556, 3.932381], [3.141691, 6.536823, 14.222971], [8.15759, -0.864847, 14.222971], [7.596043, 3.151658, 14.222971], [9.885069, 1.424179, 14.581665], [3.703238, 2.520319, 14.222971], [7.943236, 1.160232, 12.328196], [1.678159, 2.305965, 12.328196], [9.621122, 3.366012, 12.328196], [3.356045, 4.511744, 12.328196], [5.64964, 2.835988, 12.22314], [9.885069, 1.424179, 10.301166], [3.654588, 2.527399, 10.301166], [3.13461, 6.488174, 10.301166], [8.16467, -0.816198, 10.301166], [7.644692, 3.144577, 10.301166], [3.356045, 4.511744, 8.274135], [8.473259, -2.81125, 8.379191], [7.943236, 1.160232, 8.274135], [1.678159, 2.305965, 8.274135], [9.621122, 3.366012, 8.274135], [8.15759, -0.864847, 6.37936], [7.596043, 3.151658, 6.37936], [9.885069, 1.424179, 6.020666], [3.703238, 2.520319, 6.37936], [3.141691, 6.536823, 6.37936], [2.870111, 0.020937, 16.66995], [8.42917, 5.651039, 16.66995], [5.658208, -0.03172, 16.66995], [5.64964, 2.835988, 16.311256], [5.641073, 5.703696, 16.66995], [4.273384, 1.44089, 18.564726], [7.078161, -1.434993, 18.564726], [4.22112, 7.106969, 18.564726], [7.025897, 4.231086, 18.564726], [4.237831, -1.39944, 18.669781], [5.64964, 2.835988, 0.010575], [5.617548, 5.660528, 0.010575], [2.826943, 0.044462, 0.010575], [8.472338, 5.627514, 0.010575], [5.681733, 0.011448, 0.010575], [7.025897, 4.231086, 2.037605], [4.237831, -1.39944, 1.93255], [4.273384, 1.44089, 2.037605], [7.078161, -1.434993, 2.037605], [4.22112, 7.106969, 2.037605], [8.42917, 5.651039, 3.932381], [5.658208, -0.03172, 3.932381], [0.002403, 0.012369, 4.291075], [5.641073, 5.703696, 3.932381], [2.870111, 0.020937, 3.932381], [5.96531, 0.889586, 14.222971], [5.333971, 4.782391, 14.222971], [1.948805, 0.328039, 14.222971], [4.237831, -1.39944, 14.581665], [9.350475, 5.343937, 14.222971], [5.119617, 6.80747, 12.328196], [7.325396, 5.129583, 12.328196], [3.973885, 0.542393, 12.328196], [6.179664, -1.135494, 12.328196], [0.002403, 0.012369, 12.22314], [4.237831, -1.39944, 10.301166], [9.301826, 5.351018, 10.301166], [5.958229, 0.840936, 10.301166], [5.341052, 4.83104, 10.301166], [1.997455, 0.320958, 10.301166], [6.179664, -1.135494, 8.274135], [5.64964, 2.835988, 8.379191], [5.119617, 6.80747, 8.274135], [7.325396, 5.129583, 8.274135], [3.973885, 0.542393, 8.274135], [5.333971, 4.782391, 6.37936], [1.948805, 0.328039, 6.37936], [4.237831, -1.39944, 6.020666], [9.350475, 5.343937, 6.37936], [5.96531, 0.889586, 6.37936]]}, "relaxed_by_dft_angstrom": {"symbols": ["Al", "Al", "Al", "Al", "Al", "Al", "Al", "Al", "Al", "Al", "Al", "Al", "Al", "Al", "Al", "Al", "Al", "Al", "Al", "Al", "Al", "Al", "Al", "Al", "Al", "Al", "Al", "Al", "Al", "Al", "Al", "Al", "Al", "Al", "Al", "Al", "Al", "Al", "Al", "Al", "Al", "Al", "Al", "Al", "Al", "Al", "Al", "Al", "Al", "Al", "Al", "Al", "Al", "Al", "Al", "Al", "Al", "Al", "Al", "Al", "Al", "Al", "Al", "Al", "Al", "Al", "Al", "Al", "Al", "Al", "Al", "Al", "Al", "Al", "Al", "Al", "Al", "Al", "Al", "Al", "Al", "Al", "Al", "Al", "Al", "Al", "Al", "Al", "Al", "Al", "Al", "Al", "Al", "Al", "Al", "Al", "Al", "Al", "Al", "Al"], "cell": [[8.470856, -2.823619, 0.0], [2.823619, 8.470856, 0.0], [0.0, 0.0, 20.58118]], "positions": [[8.516892, 2.835387, 16.662314], [2.782389, 2.836589, 16.662314], [2.825421, 5.615974, 16.662314], [8.473259, -2.811249, 16.359196], [8.47386, 0.056002, 16.662314], [9.909725, 4.260943, 18.573908], [4.250977, 4.223141, 18.573908], [7.048304, 1.448835, 18.573908], [1.389556, 1.411033, 18.573908], [9.885068, 1.424179, 18.658242], [8.473259, -2.811249, 0.010576], [8.453695, 0.012795, 0.010576], [8.473685, 2.855552, 0.010576], [2.825596, 2.816424, 0.010576], [2.845586, 5.659181, 0.010576], [1.389556, 1.411033, 2.028423], [9.885068, 1.424179, 1.944089], [9.909725, 4.260943, 2.028423], [4.250977, 4.223141, 2.028423], [7.048304, 1.448835, 2.028423], [2.782389, 2.836589, 3.940017], [2.825421, 5.615974, 3.940017], [5.64964, 2.835988, 4.243135], [8.47386, 0.056002, 3.940017], [8.516892, 2.835387, 3.940017], [3.134082, 6.541959, 14.230607], [8.165199, -0.869983, 14.230607], [7.590907, 3.144048, 14.230607], [9.885068, 1.424179, 14.533725], [3.708374, 2.527928, 14.230607], [7.933846, 1.153654, 12.319013], [1.684737, 2.296575, 12.319013], [9.614544, 3.375401, 12.319013], [3.365435, 4.518322, 12.319013], [5.64964, 2.835988, 12.234679], [9.885068, 1.424179, 10.301166], [3.66171, 2.53772, 10.301166], [3.12429, 6.495295, 10.301166], [8.174991, -0.823319, 10.301166], [7.637571, 3.134256, 10.301166], [3.365435, 4.518322, 8.283318], [8.473259, -2.811249, 8.367652], [7.933846, 1.153654, 8.283318], [1.684737, 2.296575, 8.283318], [9.614544, 3.375401, 8.283318], [8.165199, -0.869983, 6.371724], [7.590907, 3.144048, 6.371724], [9.885068, 1.424179, 6.068606], [3.708374, 2.527928, 6.371724], [3.134082, 6.541959, 6.371724], [2.869654, 0.011768, 16.662314], [8.429627, 5.660208, 16.662314], [5.649039, -0.031263, 16.662314], [5.64964, 2.835988, 16.359196], [5.650242, 5.703239, 16.662314], [4.262487, 1.437325, 18.573908], [7.074596, -1.424096, 18.573908], [4.224685, 7.096072, 18.573908], [7.036793, 4.234651, 18.573908], [4.237831, -1.39944, 18.658242], [5.64964, 2.835988, 0.010576], [5.630077, 5.660033, 0.010576], [2.826447, 0.031933, 0.010576], [8.472833, 5.640043, 0.010576], [5.669204, 0.011943, 0.010576], [7.036793, 4.234651, 2.028423], [4.237831, -1.39944, 1.944089], [4.262487, 1.437325, 2.028423], [7.074596, -1.424096, 2.028423], [4.224685, 7.096072, 2.028423], [8.429627, 5.660208, 3.940017], [5.649039, -0.031263, 3.940017], [0.002403, 0.01237, 4.243135], [5.650242, 5.703239, 3.940017], [2.869654, 0.011768, 3.940017], [5.957701, 0.894722, 14.230607], [5.34158, 4.777254, 14.230607], [1.943669, 0.32043, 14.230607], [4.237831, -1.39944, 14.533725], [9.355611, 5.351546, 14.230607], [5.110227, 6.800892, 12.319013], [7.331974, 5.120194, 12.319013], [3.967307, 0.551783, 12.319013], [6.189053, -1.128916, 12.319013], [0.002403, 0.01237, 12.234679], [4.237831, -1.39944, 10.301166], [9.308947, 5.361338, 10.301166], [5.947909, 0.848057, 10.301166], [5.351372, 4.823919, 10.301166], [1.990334, 0.310638, 10.301166], [6.189053, -1.128916, 8.283318], [5.64964, 2.835988, 8.367652], [5.110227, 6.800892, 8.283318], [7.331974, 5.120194, 8.283318], [3.967307, 0.551783, 8.283318], [5.34158, 4.777254, 6.371724], [1.943669, 0.32043, 6.371724], [4.237831, -1.39944, 6.068606], [9.355611, 5.351546, 6.371724], [5.957701, 0.894722, 6.371724]]}}, {"cell": "Σ5(100) twist boundary with one In", "site": "in place of one Al, 0.0 Å from site 2, 12 neighbours at 2.94–3.04 Å and the next at 3.96", "energy_from_the_grain_eV": -0.494, "k_mesh": [6, 6, 3], "energy_eV": -59107.20860774387, "stress_GPa": [[-0.5368, -0.0, 0.0], [-0.0, -0.5368, 0.0], [0.0, 0.0, -0.3892]], "total_site_moment_bohr_magnetons": 0.0, "start_made_by": "relaxation in the learned potential PET-OMat", "start_angstrom": {"symbols": ["Al", "Al", "Al", "Al", "Al", "Al", "Al", "Al", "Al", "Al", "Al", "Al", "Al", "Al", "Al", "Al", "Al", "Al", "Al", "Al", "Al", "Al", "Al", "Al", "Al", "Al", "Al", "Al", "Al", "Al", "Al", "Al", "Al", "Al", "Al", "Al", "Al", "Al", "Al", "Al", "Al", "Al", "Al", "Al", "Al", "Al", "Al", "Al", "Al", "Al", "Al", "Al", "Al", "Al", "Al", "Al", "Al", "Al", "Al", "Al", "Al", "Al", "Al", "Al", "Al", "Al", "Al", "Al", "Al", "Al", "Al", "Al", "In", "Al", "Al", "Al", "Al", "Al", "Al", "Al", "Al", "Al", "Al", "Al", "Al", "Al", "Al", "Al", "Al", "Al", "Al", "Al", "Al", "Al", "Al", "Al", "Al", "Al", "Al", "Al"], "cell": [[8.470856, -2.823619, 0.0], [2.823619, 8.470856, 0.0], [0.0, 0.0, 20.58118]], "positions": [[8.521358, 2.839255, 16.659322], [2.779358, 2.839659, 16.659322], [2.827646, 5.617347, 16.659674], [8.473976, -2.807781, 16.361631], [8.47307, 0.061565, 16.659674], [9.913072, 4.264037, 18.56744], [4.254503, 4.226321, 18.562009], [7.046213, 1.452593, 18.562009], [1.387644, 1.414876, 18.56744], [9.885786, 1.427647, 18.647884], [8.473976, -2.807781, 0.004253], [8.451131, 0.021601, -0.007626], [8.469182, 2.854632, -0.009338], [2.831533, 2.824281, -0.009338], [2.849585, 5.657313, -0.007626], [1.41256, 1.436823, 1.989155], [9.885786, 1.427647, 1.92901], [9.888155, 4.242089, 1.989155], [4.247223, 4.213031, 2.017483], [7.053493, 1.465882, 2.017483], [2.78378, 2.808927, 3.942114], [2.821871, 5.544622, 3.950337], [5.650358, 2.839457, 4.244055], [8.478845, 0.134291, 3.950337], [8.516936, 2.869987, 3.942114], [3.135263, 6.547253, 14.235882], [8.165453, -0.868339, 14.235882], [7.590794, 3.149321, 14.236814], [9.885786, 1.427647, 14.532249], [3.709921, 2.529593, 14.236814], [7.936406, 1.156442, 12.33231], [1.685743, 2.298399, 12.329764], [9.614972, 3.380514, 12.329764], [3.364309, 4.522472, 12.33231], [5.650358, 2.839457, 12.248837], [9.885786, 1.427647, 10.322349], [3.664527, 2.536357, 10.326153], [3.122406, 6.501319, 10.312601], [8.178309, -0.822406, 10.312601], [7.636188, 3.142556, 10.326153], [3.371725, 4.505407, 8.318619], [8.473976, -2.807781, 8.367113], [7.92899, 1.173507, 8.318619], [1.692838, 2.303684, 8.309843], [9.607877, 3.37523, 8.309843], [8.173595, -0.810384, 6.425874], [7.58591, 3.144153, 6.383855], [9.885786, 1.427647, 6.088715], [3.714805, 2.534761, 6.383855], [3.127121, 6.489297, 6.425874], [2.872466, 0.016744, 16.659674], [8.428249, 5.662169, 16.659674], [5.650155, -0.031543, 16.659322], [5.650358, 2.839457, 16.361057], [5.650561, 5.710457, 16.659322], [4.263493, 1.443602, 18.562009], [7.074939, -1.423257, 18.56744], [4.225776, 7.102171, 18.56744], [7.037221, 4.235311, 18.562009], [4.238548, -1.395971, 18.647884], [5.650358, 2.839457, -0.001923], [5.635183, 5.658282, -0.009338], [2.832502, 0.038683, -0.007626], [8.468213, 5.640231, -0.007626], [5.665532, 0.020631, -0.009338], [7.023931, 4.242592, 2.017483], [4.238548, -1.395971, 1.92901], [4.276783, 1.436322, 2.017483], [7.052991, -1.398341, 1.989155], [4.247724, 7.077255, 1.989155], [8.355524, 5.667944, 3.950337], [5.680887, -0.027121, 3.942114], [0.00312, 0.015838, 4.260838], [5.619829, 5.706034, 3.942114], [2.945192, 0.010969, 3.950337], [5.960221, 0.89902, 14.236814], [5.340494, 4.779893, 14.236814], [1.942562, 0.324363, 14.235882], [4.238548, -1.395971, 14.532249], [9.358152, 5.354551, 14.235882], [5.109299, 6.804071, 12.329764], [7.333373, 5.125506, 12.33231], [3.967343, 0.553409, 12.33231], [6.191415, -1.125157, 12.329764], [0.00312, 0.015838, 12.243357], [4.238548, -1.395971, 10.322349], [9.312219, 5.367407, 10.312601], [5.953458, 0.853625, 10.326153], [5.347257, 4.825288, 10.326153], [1.988496, 0.311507, 10.312601], [6.186131, -1.118063, 8.309843], [5.650358, 2.839457, 8.386079], [5.114583, 6.796976, 8.309843], [7.316308, 5.118089, 8.318619], [3.984408, 0.560825, 8.318619], [5.345661, 4.77501, 6.383855], [2.000517, 0.31622, 6.425874], [4.238548, -1.395971, 6.088715], [9.300197, 5.362693, 6.425874], [5.955054, 0.903904, 6.383855]]}, "relaxed_by_dft_angstrom": {"symbols": ["Al", "Al", "Al", "Al", "Al", "Al", "Al", "Al", "Al", "Al", "Al", "Al", "Al", "Al", "Al", "Al", "Al", "Al", "Al", "Al", "Al", "Al", "Al", "Al", "Al", "Al", "Al", "Al", "Al", "Al", "Al", "Al", "Al", "Al", "Al", "Al", "Al", "Al", "Al", "Al", "Al", "Al", "Al", "Al", "Al", "Al", "Al", "Al", "Al", "Al", "Al", "Al", "Al", "Al", "Al", "Al", "Al", "Al", "Al", "Al", "Al", "Al", "Al", "Al", "Al", "Al", "Al", "Al", "Al", "Al", "Al", "Al", "In", "Al", "Al", "Al", "Al", "Al", "Al", "Al", "Al", "Al", "Al", "Al", "Al", "Al", "Al", "Al", "Al", "Al", "Al", "Al", "Al", "Al", "Al", "Al", "Al", "Al", "Al", "Al"], "cell": [[8.470856, -2.823619, 0.0], [2.823619, 8.470856, 0.0], [0.0, 0.0, 20.58118]], "positions": [[8.521388, 2.840782, 16.659332], [2.779327, 2.838131, 16.659332], [2.827162, 5.61887, 16.662055], [8.473976, -2.807781, 16.361564], [8.473553, 0.060043, 16.662055], [9.912459, 4.265648, 18.570402], [4.253556, 4.225438, 18.562268], [7.047159, 1.453476, 18.562268], [1.388256, 1.413265, 18.570402], [9.885786, 1.427647, 18.650232], [8.473976, -2.807781, 0.0102], [8.453178, 0.022715, -0.003437], [8.469628, 2.859351, -0.005426], [2.831087, 2.819562, -0.005426], [2.847538, 5.656198, -0.003437], [1.411873, 1.434165, 1.99223], [9.885786, 1.427647, 1.930051], [9.888842, 4.244749, 1.99223], [4.248803, 4.212718, 2.017526], [7.051913, 1.466196, 2.017526], [2.783736, 2.811155, 3.938739], [2.824275, 5.550119, 3.948455], [5.650358, 2.839457, 4.249989], [8.47644, 0.128795, 3.948455], [8.51698, 2.867758, 3.938739], [3.138179, 6.547672, 14.236575], [8.162536, -0.868758, 14.236575], [7.59131, 3.149086, 14.234729], [9.885786, 1.427647, 14.537968], [3.709405, 2.529828, 14.234729], [7.936898, 1.156138, 12.332061], [1.684074, 2.300005, 12.330097], [9.616641, 3.378909, 12.330097], [3.363817, 4.522775, 12.332061], [5.650358, 2.839457, 12.24767], [9.885786, 1.427647, 10.319936], [3.663323, 2.538636, 10.322303], [3.125029, 6.500104, 10.312863], [8.175686, -0.82119, 10.312863], [7.637392, 3.140278, 10.322303], [3.371664, 4.510871, 8.312644], [8.473976, -2.807781, 8.368868], [7.929052, 1.168043, 8.312644], [1.689369, 2.30716, 8.306514], [9.611347, 3.371754, 8.306514], [8.16768, -0.815006, 6.422214], [7.590857, 3.138979, 6.384202], [9.885786, 1.427647, 6.083241], [3.709858, 2.539934, 6.384202], [3.133035, 6.49392, 6.422214], [2.870944, 0.016261, 16.662055], [8.429771, 5.662652, 16.662055], [5.651683, -0.031574, 16.659332], [5.650358, 2.839457, 16.353454], [5.649032, 5.710487, 16.659332], [4.264377, 1.442655, 18.562268], [7.076549, -1.422645, 18.570402], [4.224166, 7.101558, 18.570402], [7.036339, 4.236259, 18.562268], [4.238548, -1.395971, 18.650232], [5.650358, 2.839457, -0.002196], [5.630463, 5.658727, -0.005426], [2.833616, 0.036637, -0.003437], [8.467099, 5.642277, -0.003437], [5.670252, 0.020187, -0.005426], [7.023619, 4.241012, 2.017526], [4.238548, -1.395971, 1.930051], [4.277097, 1.437902, 2.017526], [7.05565, -1.399028, 1.99223], [4.245066, 7.077941, 1.99223], [8.36102, 5.665539, 3.948455], [5.678659, -0.027165, 3.938739], [0.00312, 0.015838, 4.278822], [5.622056, 5.706079, 3.938739], [2.939696, 0.013374, 3.948455], [5.959987, 0.898505, 14.234729], [5.340729, 4.780409, 14.234729], [1.942143, 0.327278, 14.236575], [4.238548, -1.395971, 14.537968], [9.358573, 5.351635, 14.236575], [5.110906, 6.805741, 12.330097], [7.333676, 5.125997, 12.332061], [3.967039, 0.552916, 12.332061], [6.18981, -1.126827, 12.330097], [0.00312, 0.015838, 12.243688], [4.238548, -1.395971, 10.319936], [9.311005, 5.364785, 10.312863], [5.951179, 0.852423, 10.322303], [5.349537, 4.826491, 10.322303], [1.98971, 0.314128, 10.312863], [6.182655, -1.121532, 8.306514], [5.650358, 2.839457, 8.384547], [5.118061, 6.800446, 8.306514], [7.321772, 5.118151, 8.312644], [3.978944, 0.560763, 8.312644], [5.350835, 4.779956, 6.384202], [1.995894, 0.322134, 6.422214], [4.238548, -1.395971, 6.083241], [9.304821, 5.356779, 6.422214], [5.94988, 0.898958, 6.384202]]}}, {"cell": "Σ5(100) twist boundary with one In", "site": "in place of one Al, 0.1 Å from site 1, with like sites only 2.62 Å apart, 10 neighbours at 2.69–2.99 Å and the next at 3.43", "energy_from_the_grain_eV": -0.369, "k_mesh": [6, 6, 3], "energy_eV": -59107.08292665637, "stress_GPa": [[-0.5775, -0.0035, 0.0652], [-0.0035, -0.4923, -0.1203], [0.0652, -0.1203, -0.4018]], "total_site_moment_bohr_magnetons": 0.0, "start_made_by": "relaxation in the learned potential PET-OMat", "start_angstrom": {"symbols": ["Al", "Al", "Al", "Al", "Al", "Al", "Al", "Al", "Al", "Al", "Al", "Al", "Al", "Al", "Al", "Al", "Al", "Al", "Al", "Al", "Al", "Al", "Al", "Al", "Al", "Al", "Al", "Al", "Al", "Al", "Al", "Al", "Al", "Al", "Al", "Al", "Al", "Al", "Al", "Al", "Al", "Al", "Al", "Al", "Al", "Al", "In", "Al", "Al", "Al", "Al", "Al", "Al", "Al", "Al", "Al", "Al", "Al", "Al", "Al", "Al", "Al", "Al", "Al", "Al", "Al", "Al", "Al", "Al", "Al", "Al", "Al", "Al", "Al", "Al", "Al", "Al", "Al", "Al", "Al", "Al", "Al", "Al", "Al", "Al", "Al", "Al", "Al", "Al", "Al", "Al", "Al", "Al", "Al", "Al", "Al", "Al", "Al", "Al", "Al"], "cell": [[8.470856, -2.823619, 0.0], [2.823619, 8.470856, 0.0], [0.0, 0.0, 20.58118]], "positions": [[8.546436, 2.781225, 16.66912], [2.810945, 2.777214, 16.66649], [2.882117, 5.563913, 16.636719], [8.474237, -2.836477, 16.374612], [8.52866, 0.008927, 16.690417], [9.955723, 4.197954, 18.563499], [4.293716, 4.163718, 18.568282], [7.088483, 1.386424, 18.57365], [1.433963, 1.346623, 18.581245], [9.941562, 1.370921, 18.652228], [8.523021, -2.87292, 0.001611], [8.50749, -0.055664, 0.000151], [8.530354, 2.779674, 0.00499], [2.889792, 2.731053, -0.014127], [2.907991, 5.596616, -0.007207], [1.444685, 1.321751, 2.010676], [9.984494, 1.331931, 1.899246], [10.000797, 4.197436, 2.007006], [4.298142, 4.148303, 2.014167], [7.078233, 1.350505, 2.002899], [2.808886, 2.754989, 3.934442], [2.929263, 5.559945, 3.984632], [5.573556, 2.721025, 4.139598], [8.54408, -0.019646, 3.903677], [8.625235, 2.708193, 3.784301], [3.082028, 6.60279, 14.234306], [8.114121, -0.805653, 14.253331], [7.562863, 3.218986, 14.270412], [9.85919, 1.444216, 14.535122], [3.686561, 2.601902, 14.22253], [7.886973, 1.231903, 12.343501], [1.639212, 2.366267, 12.347245], [9.563632, 3.444083, 12.329498], [3.320263, 4.59285, 12.328282], [5.617279, 2.921521, 12.251941], [9.8337, 1.492652, 10.327869], [3.612366, 2.616885, 10.32917], [3.077365, 6.584108, 10.331838], [8.132168, -0.737077, 10.33874], [7.583374, 3.220905, 10.310303], [3.289724, 4.599846, 8.318425], [8.445673, -2.699674, 8.398771], [7.874572, 1.230669, 8.323018], [1.645858, 2.370919, 8.295019], [9.568556, 3.484606, 8.346957], [8.133148, -0.736829, 6.384748], [7.582761, 3.266343, 6.201507], [9.942357, 1.390074, 6.039195], [3.703088, 2.585581, 6.397102], [3.009702, 6.638165, 6.404911], [2.899893, -0.044199, 16.670839], [8.458019, 5.601745, 16.669458], [5.705332, -0.085571, 16.637524], [5.652245, 2.812524, 16.374484], [5.705829, 5.656027, 16.691207], [4.31099, 1.369849, 18.560176], [7.115396, -1.484536, 18.571756], [4.265137, 7.037217, 18.572624], [7.081037, 4.169658, 18.585434], [4.291999, -1.45664, 18.656546], [5.691919, 2.762693, 0.000391], [5.68735, 5.591003, 0.00768], [2.877704, -0.053222, 0.003972], [8.527755, 5.566942, 0.008735], [5.717206, -0.062713, 0.002341], [7.090597, 4.147086, 2.002119], [4.308134, -1.472585, 1.952637], [4.296069, 1.336412, 2.017841], [7.122615, -1.492035, 2.023762], [4.291836, 7.009648, 2.029784], [8.496546, 5.558444, 3.939708], [5.717626, -0.124386, 3.985769], [0.014748, -0.018438, 4.237957], [5.746175, 5.60457, 3.916928], [2.903938, -0.07557, 3.948227], [5.909346, 0.957987, 14.237152], [5.290703, 4.842105, 14.252164], [1.916543, 0.394857, 14.273421], [4.211305, -1.379874, 14.536205], [9.329374, 5.422722, 14.223273], [5.066169, 6.87649, 12.348823], [7.286325, 5.187501, 12.336634], [3.918744, 0.623803, 12.340266], [6.143069, -1.052529, 12.33269], [-0.031381, 0.09171, 12.260232], [4.178522, -1.321289, 10.33385], [9.264141, 5.447671, 10.33484], [5.891014, 0.937764, 10.336084], [5.294893, 4.912858, 10.322501], [1.943763, 0.393203, 10.331642], [6.144364, -1.028181, 8.354786], [5.58169, 2.928091, 8.392308], [5.027312, 6.889731, 8.29418], [7.255822, 5.236967, 8.316178], [3.895786, 0.616415, 8.317864], [5.176374, 4.897826, 6.363624], [1.906287, 0.397778, 6.347953], [4.174121, -1.408831, 6.0935], [9.363627, 5.557604, 6.427015], [5.847817, 0.90457, 6.403691]]}, "relaxed_by_dft_angstrom": {"symbols": ["Al", "Al", "Al", "Al", "Al", "Al", "Al", "Al", "Al", "Al", "Al", "Al", "Al", "Al", "Al", "Al", "Al", "Al", "Al", "Al", "Al", "Al", "Al", "Al", "Al", "Al", "Al", "Al", "Al", "Al", "Al", "Al", "Al", "Al", "Al", "Al", "Al", "Al", "Al", "Al", "Al", "Al", "Al", "Al", "Al", "Al", "In", "Al", "Al", "Al", "Al", "Al", "Al", "Al", "Al", "Al", "Al", "Al", "Al", "Al", "Al", "Al", "Al", "Al", "Al", "Al", "Al", "Al", "Al", "Al", "Al", "Al", "Al", "Al", "Al", "Al", "Al", "Al", "Al", "Al", "Al", "Al", "Al", "Al", "Al", "Al", "Al", "Al", "Al", "Al", "Al", "Al", "Al", "Al", "Al", "Al", "Al", "Al", "Al", "Al"], "cell": [[8.470856, -2.823619, 0.0], [2.823619, 8.470856, 0.0], [0.0, 0.0, 20.58118]], "positions": [[8.547834, 2.782733, 16.667044], [2.812128, 2.780731, 16.670244], [2.878272, 5.562137, 16.644359], [8.489881, -2.844048, 16.371545], [8.524246, 0.007774, 16.685604], [9.95538, 4.195183, 18.5682], [4.295838, 4.161448, 18.574381], [7.090237, 1.388453, 18.57223], [1.433131, 1.344408, 18.576998], [9.935777, 1.3686, 18.658158], [8.522732, -2.8822, 0.003607], [8.503617, -0.056553, 0.001882], [8.524371, 2.785681, 0.008784], [2.878259, 2.739524, -0.001005], [2.901653, 5.5952, 0.001878], [1.435834, 1.333977, 2.012197], [9.955048, 1.344837, 1.914065], [9.978668, 4.194937, 2.018128], [4.291517, 4.157169, 2.011524], [7.084712, 1.367143, 2.010742], [2.80488, 2.764103, 3.927226], [2.903344, 5.549959, 3.96763], [5.6012, 2.764184, 4.166083], [8.525045, -0.017755, 3.912034], [8.597237, 2.732307, 3.823674], [3.088113, 6.600676, 14.240667], [8.11417, -0.809378, 14.246297], [7.562888, 3.216544, 14.264279], [9.855329, 1.459373, 14.539089], [3.682248, 2.596178, 14.225292], [7.888146, 1.229563, 12.340464], [1.639722, 2.366261, 12.34057], [9.567559, 3.443921, 12.332297], [3.317295, 4.590873, 12.331985], [5.615268, 2.910747, 12.248656], [9.835896, 1.499595, 10.323474], [3.609842, 2.613048, 10.326754], [3.079923, 6.577123, 10.329058], [8.129569, -0.746221, 10.330966], [7.589897, 3.214183, 10.309526], [3.304429, 4.595678, 8.309523], [8.442611, -2.718912, 8.391599], [7.886877, 1.205795, 8.329505], [1.649141, 2.366373, 8.303937], [9.59563, 3.470596, 8.332609], [8.13834, -0.76805, 6.389861], [7.587777, 3.235479, 6.26074], [9.939803, 1.403775, 6.052973], [3.696373, 2.582563, 6.389333], [3.053696, 6.624963, 6.387612], [2.901045, -0.041345, 16.666045], [8.459755, 5.600562, 16.669808], [5.70237, -0.086468, 16.642588], [5.669295, 2.801534, 16.373465], [5.70163, 5.652467, 16.685321], [4.308718, 1.371193, 18.564869], [7.117814, -1.487232, 18.571988], [4.267991, 7.034, 18.569778], [7.081715, 4.168976, 18.582788], [4.289133, -1.456632, 18.65533], [5.696448, 2.762177, 0.00716], [5.681504, 5.594063, 0.009166], [2.874673, -0.041903, 0.003113], [8.523681, 5.568796, 0.008483], [5.718474, -0.058709, 0.001399], [7.08345, 4.161139, 2.014398], [4.293797, -1.46039, 1.942655], [4.300842, 1.357054, 2.016235], [7.119978, -1.492355, 2.019347], [4.27714, 7.027403, 2.03163], [8.480866, 5.588877, 3.931304], [5.705609, -0.09669, 3.961268], [0.025404, -0.035046, 4.23528], [5.718321, 5.637337, 3.916963], [2.903895, -0.047299, 3.941214], [5.91408, 0.955241, 14.239301], [5.293859, 4.834766, 14.244764], [1.913134, 0.393505, 14.268021], [4.209608, -1.365862, 14.538866], [9.3272, 5.418968, 14.223067], [5.065145, 6.872669, 12.347682], [7.287132, 5.187257, 12.332737], [3.920822, 0.619563, 12.341121], [6.140178, -1.055947, 12.330975], [-0.033165, 0.086343, 12.256724], [4.17935, -1.320026, 10.328199], [9.26417, 5.44287, 10.323646], [5.893232, 0.925016, 10.325647], [5.29514, 4.90587, 10.322068], [1.944752, 0.387429, 10.328434], [6.141161, -1.044884, 8.329885], [5.578736, 2.910979, 8.40108], [5.044721, 6.885072, 8.294714], [7.269123, 5.232225, 8.322103], [3.905797, 0.617486, 8.308194], [5.213627, 4.88429, 6.370877], [1.90913, 0.39955, 6.351976], [4.184102, -1.370449, 6.082275], [9.358413, 5.519004, 6.410551], [5.865844, 0.897422, 6.396059]]}}, {"cell": "Σ5(100) twist boundary with one In", "site": "in place of one Al, 0.1 Å from site 3, with like sites only 2.79 Å apart, 12 neighbours at 2.83–3.02 Å and the next at 3.90", "energy_from_the_grain_eV": -0.028, "k_mesh": [6, 6, 3], "energy_eV": -59106.73746912837, "stress_GPa": [[-0.6015, 0.0023, 0.0592], [0.0023, -0.6372, -0.0664], [0.0592, -0.0664, -0.4895]], "total_site_moment_bohr_magnetons": 0.0, "start_made_by": "relaxation in the learned potential PET-OMat", "start_angstrom": {"symbols": ["Al", "Al", "Al", "Al", "Al", "Al", "Al", "Al", "Al", "Al", "Al", "Al", "Al", "Al", "Al", "Al", "Al", "Al", "Al", "Al", "Al", "Al", "Al", "Al", "Al", "Al", "Al", "Al", "Al", "Al", "Al", "Al", "Al", "Al", "Al", "Al", "Al", "Al", "Al", "Al", "Al", "Al", "In", "Al", "Al", "Al", "Al", "Al", "Al", "Al", "Al", "Al", "Al", "Al", "Al", "Al", "Al", "Al", "Al", "Al", "Al", "Al", "Al", "Al", "Al", "Al", "Al", "Al", "Al", "Al", "Al", "Al", "Al", "Al", "Al", "Al", "Al", "Al", "Al", "Al", "Al", "Al", "Al", "Al", "Al", "Al", "Al", "Al", "Al", "Al", "Al", "Al", "Al", "Al", "Al", "Al", "Al", "Al", "Al", "Al"], "cell": [[8.470856, -2.823619, 0.0], [2.823619, 8.470856, 0.0], [0.0, 0.0, 20.58118]], "positions": [[8.537356, 2.826109, 16.669644], [2.798181, 2.825256, 16.68156], [2.852477, 5.601908, 16.67011], [8.476762, -2.81491, 16.38086], [8.50238, 0.046497, 16.681797], [9.934744, 4.244833, 18.576107], [4.276964, 4.207662, 18.578854], [7.074374, 1.433146, 18.576473], [1.415054, 1.394073, 18.584021], [9.913609, 1.412187, 18.663084], [8.503965, -2.834767, 0.007046], [8.486208, -0.009542, 0.007524], [8.504075, 2.833333, 0.003987], [2.860058, 2.792145, 0.003637], [2.881597, 5.643454, 0.003245], [1.430653, 1.380033, 2.010793], [9.931581, 1.405624, 1.922245], [9.947962, 4.230053, 2.019536], [4.287054, 4.205377, 2.008978], [7.078239, 1.41788, 2.008447], [2.822051, 2.814682, 3.906267], [2.888733, 5.604087, 3.940266], [5.639579, 2.801529, 4.198302], [8.521252, 0.025832, 3.8965], [8.550537, 2.789342, 3.903505], [3.113086, 6.565019, 14.255646], [8.138856, -0.843446, 14.252314], [7.579063, 3.167738, 14.254189], [9.876605, 1.429786, 14.548622], [3.697447, 2.546185, 14.252955], [7.911463, 1.186173, 12.333738], [1.663927, 2.316878, 12.355453], [9.59533, 3.406588, 12.346421], [3.349862, 4.54703, 12.360942], [5.622352, 2.87248, 12.268313], [9.899049, 1.458461, 10.371286], [3.635076, 2.564471, 10.342271], [3.100614, 6.543125, 10.330689], [8.147474, -0.810137, 10.368253], [7.591661, 3.209044, 10.365529], [3.278567, 4.555368, 8.292355], [8.461534, -2.741176, 8.390595], [7.941925, 1.222075, 8.192095], [1.718818, 2.249571, 8.306193], [9.609881, 3.516491, 8.328184], [8.142722, -0.918339, 6.292807], [7.516298, 3.301494, 6.245817], [9.929114, 1.426256, 5.969], [3.667081, 2.548202, 6.369484], [3.073105, 6.581067, 6.384661], [2.89166, 0.002991, 16.674677], [8.444254, 5.649333, 16.681547], [5.679058, -0.043507, 16.663055], [5.657468, 2.831456, 16.37874], [5.677086, 5.697072, 16.688673], [4.291402, 1.420298, 18.574388], [7.100774, -1.439994, 18.579038], [4.248877, 7.084717, 18.578068], [7.061767, 4.21582, 18.582694], [4.268416, -1.411195, 18.664084], [5.676494, 2.812948, 0.003877], [5.664116, 5.640883, 0.005357], [2.860645, 0.008041, 0.007476], [8.504878, 5.616077, 0.008444], [5.70234, -0.01069, 0.007009], [7.06955, 4.202887, 2.009449], [4.274646, -1.424745, 1.939087], [4.299241, 1.405277, 2.016879], [7.110177, -1.460838, 2.012791], [4.267773, 7.073766, 2.022833], [8.457171, 5.610602, 3.930295], [5.699335, -0.084621, 3.922115], [0.026166, -0.026754, 4.212509], [5.70211, 5.67103, 3.921187], [2.911971, -0.008054, 3.94275], [5.939871, 0.921785, 14.24298], [5.319743, 4.799844, 14.267002], [1.925046, 0.343478, 14.265874], [4.228236, -1.388301, 14.551116], [9.343066, 5.374589, 14.251823], [5.085612, 6.82436, 12.351235], [7.302338, 5.155923, 12.359805], [3.936943, 0.573109, 12.351088], [6.157276, -1.102532, 12.351614], [-0.017532, 0.033401, 12.272658], [4.201965, -1.387976, 10.323112], [9.280738, 5.410162, 10.343644], [5.890317, 0.876065, 10.355029], [5.299937, 4.85895, 10.326682], [1.973005, 0.329306, 10.340848], [6.127058, -1.139634, 8.284958], [5.553436, 2.912213, 8.371431], [5.069608, 6.82608, 8.294556], [7.271485, 5.128948, 8.29038], [3.956125, 0.567415, 8.30633], [5.238969, 4.820503, 6.356431], [1.940155, 0.311058, 6.360533], [4.211803, -1.437569, 6.064831], [9.334534, 5.391598, 6.376874], [5.836758, 0.908753, 6.316394]]}, "relaxed_by_dft_angstrom": {"symbols": ["Al", "Al", "Al", "Al", "Al", "Al", "Al", "Al", "Al", "Al", "Al", "Al", "Al", "Al", "Al", "Al", "Al", "Al", "Al", "Al", "Al", "Al", "Al", "Al", "Al", "Al", "Al", "Al", "Al", "Al", "Al", "Al", "Al", "Al", "Al", "Al", "Al", "Al", "Al", "Al", "Al", "Al", "In", "Al", "Al", "Al", "Al", "Al", "Al", "Al", "Al", "Al", "Al", "Al", "Al", "Al", "Al", "Al", "Al", "Al", "Al", "Al", "Al", "Al", "Al", "Al", "Al", "Al", "Al", "Al", "Al", "Al", "Al", "Al", "Al", "Al", "Al", "Al", "Al", "Al", "Al", "Al", "Al", "Al", "Al", "Al", "Al", "Al", "Al", "Al", "Al", "Al", "Al", "Al", "Al", "Al", "Al", "Al", "Al", "Al"], "cell": [[8.470856, -2.823619, 0.0], [2.823619, 8.470856, 0.0], [0.0, 0.0, 20.58118]], "positions": [[8.539369, 2.822444, 16.669914], [2.801001, 2.82101, 16.678149], [2.855394, 5.59726, 16.669602], [8.487237, -2.818764, 16.374996], [8.502903, 0.043965, 16.678442], [9.937666, 4.241886, 18.576496], [4.279794, 4.203571, 18.579237], [7.076362, 1.430675, 18.577325], [1.414627, 1.391856, 18.580878], [9.913586, 1.409314, 18.664276], [8.504237, -2.835316, 0.007786], [8.485125, -0.008209, 0.010266], [8.504931, 2.833795, 0.009516], [2.856968, 2.792708, 0.008382], [2.87951, 5.638252, 0.007582], [1.420286, 1.383239, 2.017759], [9.922145, 1.404415, 1.935163], [9.944402, 4.23373, 2.023741], [4.284138, 4.198508, 2.015486], [7.077263, 1.42706, 2.021648], [2.814806, 2.811699, 3.91601], [2.880084, 5.600045, 3.936016], [5.656781, 2.819132, 4.219306], [8.511037, 0.036486, 3.912601], [8.549667, 2.807456, 3.921595], [3.112761, 6.566171, 14.254659], [8.137404, -0.841211, 14.246205], [7.578143, 3.168534, 14.251107], [9.873436, 1.437169, 14.549126], [3.694731, 2.550408, 14.244978], [7.906325, 1.182831, 12.321968], [1.663436, 2.320556, 12.347424], [9.592258, 3.405612, 12.34514], [3.343719, 4.549894, 12.351505], [5.620721, 2.869282, 12.260365], [9.893298, 1.462296, 10.355923], [3.632304, 2.566861, 10.331393], [3.097602, 6.537157, 10.326273], [8.150061, -0.828562, 10.357096], [7.59471, 3.205409, 10.353739], [3.313357, 4.560785, 8.297998], [8.458447, -2.763956, 8.380347], [7.927046, 1.191209, 8.231156], [1.71433, 2.271069, 8.299883], [9.616259, 3.476253, 8.301326], [8.138951, -0.917041, 6.308156], [7.532663, 3.266206, 6.289476], [9.928311, 1.447552, 5.988216], [3.671014, 2.562533, 6.376494], [3.098699, 6.581833, 6.372696], [2.892322, 0.000186, 16.674017], [8.449112, 5.646253, 16.67825], [5.681188, -0.045996, 16.662432], [5.664933, 2.827505, 16.372048], [5.678806, 5.690868, 16.684588], [4.291932, 1.418031, 18.575519], [7.102657, -1.441829, 18.578185], [4.250695, 7.079351, 18.576716], [7.06401, 4.213108, 18.580791], [4.268644, -1.414038, 18.663161], [5.680906, 2.811845, 0.008194], [5.661729, 5.639036, 0.007598], [2.857535, 0.01085, 0.006319], [8.504128, 5.616132, 0.0095], [5.702801, -0.009656, 0.009143], [7.067505, 4.207746, 2.017518], [4.270113, -1.422438, 1.935782], [4.293541, 1.408614, 2.020318], [7.10796, -1.452437, 2.017148], [4.258469, 7.073352, 2.019747], [8.452984, 5.627104, 3.926826], [5.688481, -0.069512, 3.924166], [0.020286, -0.013448, 4.220838], [5.690472, 5.67733, 3.919909], [2.896342, -0.010883, 3.932363], [5.937983, 0.921528, 14.239483], [5.318028, 4.80006, 14.259098], [1.924033, 0.349172, 14.264312], [4.224752, -1.381855, 14.556826], [9.342092, 5.377575, 14.244877], [5.085001, 6.826994, 12.35067], [7.303803, 5.153223, 12.351504], [3.935005, 0.571561, 12.350146], [6.1565, -1.106755, 12.343031], [-0.016228, 0.033443, 12.267472], [4.200683, -1.38245, 10.322481], [9.279699, 5.394379, 10.32604], [5.880985, 0.867328, 10.349748], [5.306027, 4.861529, 10.326349], [1.972175, 0.332476, 10.328556], [6.122834, -1.149936, 8.283669], [5.56545, 2.904113, 8.375818], [5.073004, 6.83014, 8.294806], [7.281764, 5.137974, 8.295961], [3.948207, 0.565805, 8.296571], [5.266038, 4.821258, 6.360958], [1.943122, 0.332891, 6.358593], [4.211201, -1.412055, 6.060955], [9.327175, 5.376205, 6.374537], [5.854034, 0.913811, 6.326495]]}}], "run_times": ["r²SCAN equation of state in the DFT code (1 atoms): 5 s on 16 vCPUs (AMD EPYC).", "vibrations with the learned potential PET-OMat (108 atoms): 67 s on 16 vCPUs (Intel Xeon).", "search for sites, and vibrations, with the learned potential PET-OMat, 4 runs (88 to 108 atoms): 102 to 324 s each on 16 vCPUs (AMD EPYC).", "r²SCAN relaxation, 14 runs (88 to 108 atoms): 35 to 343 s each on 16 vCPUs (AMD EPYC, Intel Xeon).", "search for the boundary's structure with the learned potential PET-OMat, 3 runs (88 to 100 atoms): 37 to 52 s each on 16 vCPUs (Intel Xeon)."]}